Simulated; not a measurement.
{"material": "Sb in Ta at 750 K", "family": "solutes at the grain boundaries of liners, plugs and other chip metals", "design": {"metal": "Ta", "solute": "Sb", "kelvin": 750}, "subject": "A solute's segregation to high-angle grain boundaries of a metal", "method": "The DFT code: r²SCAN with PAW at 420 eV and Gaussian smearing of 0.2 eV, extrapolated to none, with spin where the host is Co, and a starting spin on solutes that may keep one. One solute lies in a crystal of 96 to 128 atoms, or at one of three high-angle boundaries in a periodic bicrystal of 80 to 112. The learned potential PET-OMat (or PET-MAD, for Ti, and for O and F in Co, Mo and W) picks up to four sites at each, and DFT relaxes them. The boundaries' widths, the harmonic vibrations and the thermal expansion come from such a potential. White and Coghlan's isotherm combines the sites. Each energy is corrected, from DFT's stress, for the strain that the cell would release if the grain could swell or the boundary widen. The boundary's stiffness is the potential's.", "check_against_measurements": {"summary": "No usable free energy of one solute was found measured in any of these metals, so the checks are on others. On fourteen pairs in Cu, Ni, Al, Pt and Nb, the change between two solutes was 0.28 eV off, against 0.46 for predicting no change, and on ten in Fe it was 0.55 against 0.35, mostly since P and S were 1.1 and 0.7 eV too strong, with nearly every large change in the right direction. The measured values were about 0.6 of ours, so the error grows with the strength. Four pairs in hcp metals were checked, which is too few for a verdict. Ca and Y in Mg (−0.37 and −0.25 eV) were near the −0.32 and −0.27 that we derived from single boundaries' profiles (Mouhib 2024, whose own value from the peak is about −0.16, and Robson 2016). Co and Cr in Zr were too strong by 1.2 and 0.5 eV, against tracer diffusion's −0.07 and 0 (Corvalán Moya 2007), and the cause is unchecked. In an as-grown Ru film, which needn't be at equilibrium, one impurity that segregates in our calculation wasn't enriched at the boundaries (Wang and co-workers). Nothing checks the deepest site or the added volume, and the clean boundaries' energies, which the reports print, failed a check against hot metals, by threefold in W and Mo.", "properties": {"free energy of segregation to the boundaries": {"bar": "unchecked", "least_change_taken_as_resolved": "0.7 eV"}}, "failed": {"a clean boundary's energy": "an error in a change of 0.60 in the logarithm, against a bar of 0.30 and 0.50 for predicting no change"}}, "limits": "Three ordered boundaries stand for a polycrystal's. The sites fill independently, so solutes neither attract nor repel one another, beyond their own images 5 to 10 Å away. Whether the solute would dissolve or precipitate isn't tested. A site is set aside if the boundary rebuilds around it and stays so without the solute. In the small cell one grain can slide about 1 Å towards a solute. Such sites are kept, and their number is rough. A solute with no preference comes out near −0.05 eV, since the sites that are counted can make several monolayers. The boundaries in Ti, hcp Co and Au include twins or other boundaries of low energy, since some that are more general rebuild in the potential. r²SCAN in the DFT code gives hcp Co a fault of −75 mJ/m², against a measured 27 (Korner 1983), and magnetises Pd, which is held nonmagnetic here. The causes are unchecked. A solute with spin starts from one state in each cell, and no lower one is sought. In test cells of non-magnetic metals, of which only Cu's had a grain boundary, other starts lowered none by more than 0.13 eV, except Co in Au (0.7 eV). At the twist boundaries of Ti and hcp Co, the k-mesh lacks some of the cell's symmetry along its long axis, which the DFT code may warn of. The effect wasn't measured.", "values": [{"property": "volume that one dissolved atom adds", "value": 2.535, "unit": "Å³"}, {"property": "free energy of segregation to the boundaries", "value": -0.707, "unit": "eV"}, {"property": "segregation energy at the deepest site that was calculated", "value": -0.559, "unit": "eV"}], "free_energy_of_segregation_eV_by_kelvin": {"400": -0.614, "500": -0.639, "600": -0.666, "700": -0.693, "800": -0.722, "900": -0.752}, "report": "Ta is bcc here, with a = 3.305 Å and a bulk modulus of 202 GPa.\nIn the grain, Sb (in place of one Ta, 14 neighbours at 2.94–3.31 Å and the next at 4.68) changes the volume by +2.53 Å³, or +14% of one Ta atom's. The learned potential PET-OMat relaxed that cell, and r²SCAN relaxed it further.\nThe energy to move one Sb from the grain to each site, without vibrations, so that a negative one attracts it. The learned potential PET-OMat picked and first relaxed these sites, and r²SCAN in the DFT code relaxed them further wherever its forces asked for that. A site's number names a place in that clean boundary, and is the same for every solute in this metal. Its count can take in other sites that are nearly alike.\n  Σ11(332) tilt, clean 1.24 J/m² at 0 K:\n    -0.48 eV, counted as 7.8 sites/nm² (in place of one Ta, 0.1 Å from site 1, with like sites only 3.05 Å apart, 12 neighbours at 2.71–3.20 Å and the next at 4.43)\n    +0.04 eV, counted as 15.6 sites/nm² (in place of one Ta, 0.1 Å from site 6, 14 neighbours at 2.89–3.70 Å and the next at 4.35)\n  Σ5(310) tilt, clean 1.55 J/m² at 0 K:\n    -0.56 eV, counted as 11.6 sites/nm² (in place of one Ta, 0.3 Å from site 2, 11 neighbours at 2.78–3.29 Å and the next at 3.91)\n    -0.24 eV, counted as 11.6 sites/nm² (in place of one Ta, 0.4 Å from site 1, with like sites only 2.94 Å apart, 10 neighbours at 2.77–3.24 Å and the next at 3.68)\n    -0.11 eV, counted as 11.6 sites/nm² (in place of one Ta, 0.1 Å from site 3, 13 neighbours at 2.85–3.45 Å and the next at 3.98)\n  Σ5(210) tilt, clean 1.50 J/m² at 0 K:\n    -0.48 eV, counted as 4.1 sites/nm² (in place of one Ta, 0.1 Å from site 3, with like sites only 2.63 Å apart, 12 neighbours at 2.74–3.44 Å and the next at 4.29)\n    -0.45 eV, counted as 4.1 sites/nm² (in place of one Ta, 0.1 Å from site 2, 12 neighbours at 2.79–3.31 Å and the next at 4.46)\n    -0.44 eV, counted as 4.1 sites/nm² (in place of one Ta, 0.1 Å from site 3, with like sites only 2.63 Å apart, 12 neighbours at 2.73–3.39 Å and the next at 4.29)\nTo the three boundaries together, at 750 K and a quarter of a monolayer, the free energy of segregation is -0.71 eV. It would be -0.49 without the vibrations and thermal expansion, which are the learned potential's, on the structures that it relaxed.", "cells": [{"cell": "clean grain", "k_mesh": [4, 4, 4], "energy_eV": -1272872.4726593425, "stress_GPa": [[-0.051, 0.0, -0.0], [0.0, -0.051, 0.0], [-0.0, 0.0, -0.051]], "total_site_moment_bohr_magnetons": 0.0, "start_made_by": "the ideal lattice", "start_angstrom": {"symbols": ["Ta", "Ta", "Ta", "Ta", "Ta", "Ta", "Ta", "Ta", "Ta", "Ta", "Ta", "Ta", "Ta", "Ta", "Ta", "Ta", "Ta", "Ta", "Ta", "Ta", "Ta", "Ta", "Ta", "Ta", "Ta", "Ta", "Ta", "Ta", "Ta", "Ta", "Ta", "Ta", "Ta", "Ta", "Ta", "Ta", "Ta", "Ta", "Ta", "Ta", "Ta", "Ta", "Ta", "Ta", "Ta", "Ta", "Ta", "Ta", "Ta", "Ta", "Ta", "Ta", "Ta", "Ta", "Ta", "Ta", "Ta", "Ta", "Ta", "Ta", "Ta", "Ta", "Ta", "Ta", "Ta", "Ta", "Ta", "Ta", "Ta", "Ta", "Ta", "Ta", "Ta", "Ta", "Ta", "Ta", "Ta", "Ta", "Ta", "Ta", "Ta", "Ta", "Ta", "Ta", "Ta", "Ta", "Ta", "Ta", "Ta", "Ta", "Ta", "Ta", "Ta", "Ta", "Ta", "Ta", "Ta", "Ta", "Ta", "Ta", "Ta", "Ta", "Ta", "Ta", "Ta", "Ta", "Ta", "Ta", "Ta", "Ta", "Ta", "Ta", "Ta", "Ta", "Ta", "Ta", "Ta", "Ta", "Ta", "Ta", "Ta", "Ta", "Ta", "Ta", "Ta", "Ta", "Ta", "Ta"], "cell": [[13.2208, 0.0, 0.0], [0.0, 13.2208, 0.0], [0.0, 0.0, 13.2208]], "positions": [[0.0, 0.0, 0.0], [1.6526, 1.6526, 1.6526], [0.0, 0.0, 3.3052], [1.6526, 1.6526, 4.9578], [0.0, 0.0, 6.6104], [1.6526, 1.6526, 8.263], [0.0, 0.0, 9.9156], [1.6526, 1.6526, 11.5682], [0.0, 3.3052, 0.0], [1.6526, 4.9578, 1.6526], [0.0, 3.3052, 3.3052], [1.6526, 4.9578, 4.9578], [0.0, 3.3052, 6.6104], [1.6526, 4.9578, 8.263], [0.0, 3.3052, 9.9156], [1.6526, 4.9578, 11.5682], [0.0, 6.6104, 0.0], [1.6526, 8.263, 1.6526], [0.0, 6.6104, 3.3052], [1.6526, 8.263, 4.9578], [0.0, 6.6104, 6.6104], [1.6526, 8.263, 8.263], [0.0, 6.6104, 9.9156], [1.6526, 8.263, 11.5682], [0.0, 9.9156, 0.0], [1.6526, 11.5682, 1.6526], [0.0, 9.9156, 3.3052], [1.6526, 11.5682, 4.9578], [0.0, 9.9156, 6.6104], [1.6526, 11.5682, 8.263], [0.0, 9.9156, 9.9156], [1.6526, 11.5682, 11.5682], [3.3052, 0.0, 0.0], [4.9578, 1.6526, 1.6526], [3.3052, 0.0, 3.3052], [4.9578, 1.6526, 4.9578], [3.3052, 0.0, 6.6104], [4.9578, 1.6526, 8.263], [3.3052, 0.0, 9.9156], [4.9578, 1.6526, 11.5682], [3.3052, 3.3052, 0.0], [4.9578, 4.9578, 1.6526], [3.3052, 3.3052, 3.3052], [4.9578, 4.9578, 4.9578], [3.3052, 3.3052, 6.6104], [4.9578, 4.9578, 8.263], [3.3052, 3.3052, 9.9156], [4.9578, 4.9578, 11.5682], [3.3052, 6.6104, 0.0], [4.9578, 8.263, 1.6526], [3.3052, 6.6104, 3.3052], [4.9578, 8.263, 4.9578], [3.3052, 6.6104, 6.6104], [4.9578, 8.263, 8.263], [3.3052, 6.6104, 9.9156], [4.9578, 8.263, 11.5682], [3.3052, 9.9156, 0.0], [4.9578, 11.5682, 1.6526], [3.3052, 9.9156, 3.3052], [4.9578, 11.5682, 4.9578], [3.3052, 9.9156, 6.6104], [4.9578, 11.5682, 8.263], [3.3052, 9.9156, 9.9156], [4.9578, 11.5682, 11.5682], [6.6104, 0.0, 0.0], [8.263, 1.6526, 1.6526], [6.6104, 0.0, 3.3052], [8.263, 1.6526, 4.9578], [6.6104, 0.0, 6.6104], [8.263, 1.6526, 8.263], [6.6104, 0.0, 9.9156], [8.263, 1.6526, 11.5682], [6.6104, 3.3052, 0.0], [8.263, 4.9578, 1.6526], [6.6104, 3.3052, 3.3052], [8.263, 4.9578, 4.9578], [6.6104, 3.3052, 6.6104], [8.263, 4.9578, 8.263], [6.6104, 3.3052, 9.9156], [8.263, 4.9578, 11.5682], [6.6104, 6.6104, 0.0], [8.263, 8.263, 1.6526], [6.6104, 6.6104, 3.3052], [8.263, 8.263, 4.9578], [6.6104, 6.6104, 6.6104], [8.263, 8.263, 8.263], [6.6104, 6.6104, 9.9156], [8.263, 8.263, 11.5682], [6.6104, 9.9156, 0.0], [8.263, 11.5682, 1.6526], [6.6104, 9.9156, 3.3052], [8.263, 11.5682, 4.9578], [6.6104, 9.9156, 6.6104], [8.263, 11.5682, 8.263], [6.6104, 9.9156, 9.9156], [8.263, 11.5682, 11.5682], [9.9156, 0.0, 0.0], [11.5682, 1.6526, 1.6526], [9.9156, 0.0, 3.3052], [11.5682, 1.6526, 4.9578], [9.9156, 0.0, 6.6104], [11.5682, 1.6526, 8.263], [9.9156, 0.0, 9.9156], [11.5682, 1.6526, 11.5682], [9.9156, 3.3052, 0.0], [11.5682, 4.9578, 1.6526], [9.9156, 3.3052, 3.3052], [11.5682, 4.9578, 4.9578], [9.9156, 3.3052, 6.6104], [11.5682, 4.9578, 8.263], [9.9156, 3.3052, 9.9156], [11.5682, 4.9578, 11.5682], [9.9156, 6.6104, 0.0], [11.5682, 8.263, 1.6526], [9.9156, 6.6104, 3.3052], [11.5682, 8.263, 4.9578], [9.9156, 6.6104, 6.6104], [11.5682, 8.263, 8.263], [9.9156, 6.6104, 9.9156], [11.5682, 8.263, 11.5682], [9.9156, 9.9156, 0.0], [11.5682, 11.5682, 1.6526], [9.9156, 9.9156, 3.3052], [11.5682, 11.5682, 4.9578], [9.9156, 9.9156, 6.6104], [11.5682, 11.5682, 8.263], [9.9156, 9.9156, 9.9156], [11.5682, 11.5682, 11.5682]]}, "relaxed_by_dft_angstrom": {"symbols": ["Ta", "Ta", "Ta", "Ta", "Ta", "Ta", "Ta", "Ta", "Ta", "Ta", "Ta", "Ta", "Ta", "Ta", "Ta", "Ta", "Ta", "Ta", "Ta", "Ta", "Ta", "Ta", "Ta", "Ta", "Ta", "Ta", "Ta", "Ta", "Ta", "Ta", "Ta", "Ta", "Ta", "Ta", "Ta", "Ta", "Ta", "Ta", "Ta", "Ta", "Ta", "Ta", "Ta", "Ta", "Ta", "Ta", "Ta", "Ta", "Ta", "Ta", "Ta", "Ta", "Ta", "Ta", "Ta", "Ta", "Ta", "Ta", "Ta", "Ta", "Ta", "Ta", "Ta", "Ta", "Ta", "Ta", "Ta", "Ta", "Ta", "Ta", "Ta", "Ta", "Ta", "Ta", "Ta", "Ta", "Ta", "Ta", "Ta", "Ta", "Ta", "Ta", "Ta", "Ta", "Ta", "Ta", "Ta", "Ta", "Ta", "Ta", "Ta", "Ta", "Ta", "Ta", "Ta", "Ta", "Ta", "Ta", "Ta", "Ta", "Ta", "Ta", "Ta", "Ta", "Ta", "Ta", "Ta", "Ta", "Ta", "Ta", "Ta", "Ta", "Ta", "Ta", "Ta", "Ta", "Ta", "Ta", "Ta", "Ta", "Ta", "Ta", "Ta", "Ta", "Ta", "Ta", "Ta", "Ta"], "cell": [[13.2208, 0.0, 0.0], [0.0, 13.2208, 0.0], [0.0, 0.0, 13.2208]], "positions": [[-0.0, -0.0, -0.0], [1.6526, 1.6526, 1.6526], [-0.0, -0.0, 3.3052], [1.6526, 1.6526, 4.9578], [-0.0, -0.0, 6.6104], [1.6526, 1.6526, 8.263], [-0.0, -0.0, 9.9156], [1.6526, 1.6526, 11.5682], [-0.0, 3.3052, -0.0], [1.6526, 4.9578, 1.6526], [-0.0, 3.3052, 3.3052], [1.6526, 4.9578, 4.9578], [-0.0, 3.3052, 6.6104], [1.6526, 4.9578, 8.263], [-0.0, 3.3052, 9.9156], [1.6526, 4.9578, 11.5682], [-0.0, 6.6104, -0.0], [1.6526, 8.263, 1.6526], [-0.0, 6.6104, 3.3052], [1.6526, 8.263, 4.9578], [-0.0, 6.6104, 6.6104], [1.6526, 8.263, 8.263], [-0.0, 6.6104, 9.9156], [1.6526, 8.263, 11.5682], [-0.0, 9.9156, -0.0], [1.6526, 11.5682, 1.6526], [-0.0, 9.9156, 3.3052], [1.6526, 11.5682, 4.9578], [-0.0, 9.9156, 6.6104], [1.6526, 11.5682, 8.263], [-0.0, 9.9156, 9.9156], [1.6526, 11.5682, 11.5682], [3.3052, -0.0, -0.0], [4.9578, 1.6526, 1.6526], [3.3052, -0.0, 3.3052], [4.9578, 1.6526, 4.9578], [3.3052, -0.0, 6.6104], [4.9578, 1.6526, 8.263], [3.3052, -0.0, 9.9156], [4.9578, 1.6526, 11.5682], [3.3052, 3.3052, -0.0], [4.9578, 4.9578, 1.6526], [3.3052, 3.3052, 3.3052], [4.9578, 4.9578, 4.9578], [3.3052, 3.3052, 6.6104], [4.9578, 4.9578, 8.263], [3.3052, 3.3052, 9.9156], [4.9578, 4.9578, 11.5682], [3.3052, 6.6104, -0.0], [4.9578, 8.263, 1.6526], [3.3052, 6.6104, 3.3052], [4.9578, 8.263, 4.9578], [3.3052, 6.6104, 6.6104], [4.9578, 8.263, 8.263], [3.3052, 6.6104, 9.9156], [4.9578, 8.263, 11.5682], [3.3052, 9.9156, -0.0], [4.9578, 11.5682, 1.6526], [3.3052, 9.9156, 3.3052], [4.9578, 11.5682, 4.9578], [3.3052, 9.9156, 6.6104], [4.9578, 11.5682, 8.263], [3.3052, 9.9156, 9.9156], [4.9578, 11.5682, 11.5682], [6.6104, -0.0, -0.0], [8.263, 1.6526, 1.6526], [6.6104, -0.0, 3.3052], [8.263, 1.6526, 4.9578], [6.6104, -0.0, 6.6104], [8.263, 1.6526, 8.263], [6.6104, -0.0, 9.9156], [8.263, 1.6526, 11.5682], [6.6104, 3.3052, -0.0], [8.263, 4.9578, 1.6526], [6.6104, 3.3052, 3.3052], [8.263, 4.9578, 4.9578], [6.6104, 3.3052, 6.6104], [8.263, 4.9578, 8.263], [6.6104, 3.3052, 9.9156], [8.263, 4.9578, 11.5682], [6.6104, 6.6104, -0.0], [8.263, 8.263, 1.6526], [6.6104, 6.6104, 3.3052], [8.263, 8.263, 4.9578], [6.6104, 6.6104, 6.6104], [8.263, 8.263, 8.263], [6.6104, 6.6104, 9.9156], [8.263, 8.263, 11.5682], [6.6104, 9.9156, -0.0], [8.263, 11.5682, 1.6526], [6.6104, 9.9156, 3.3052], [8.263, 11.5682, 4.9578], [6.6104, 9.9156, 6.6104], [8.263, 11.5682, 8.263], [6.6104, 9.9156, 9.9156], [8.263, 11.5682, 11.5682], [9.9156, -0.0, -0.0], [11.5682, 1.6526, 1.6526], [9.9156, -0.0, 3.3052], [11.5682, 1.6526, 4.9578], [9.9156, -0.0, 6.6104], [11.5682, 1.6526, 8.263], [9.9156, -0.0, 9.9156], [11.5682, 1.6526, 11.5682], [9.9156, 3.3052, -0.0], [11.5682, 4.9578, 1.6526], [9.9156, 3.3052, 3.3052], [11.5682, 4.9578, 4.9578], [9.9156, 3.3052, 6.6104], [11.5682, 4.9578, 8.263], [9.9156, 3.3052, 9.9156], [11.5682, 4.9578, 11.5682], [9.9156, 6.6104, -0.0], [11.5682, 8.263, 1.6526], [9.9156, 6.6104, 3.3052], [11.5682, 8.263, 4.9578], [9.9156, 6.6104, 6.6104], [11.5682, 8.263, 8.263], [9.9156, 6.6104, 9.9156], [11.5682, 8.263, 11.5682], [9.9156, 9.9156, -0.0], [11.5682, 11.5682, 1.6526], [9.9156, 9.9156, 3.3052], [11.5682, 11.5682, 4.9578], [9.9156, 9.9156, 6.6104], [11.5682, 11.5682, 8.263], [9.9156, 9.9156, 9.9156], [11.5682, 11.5682, 11.5682]]}}, {"cell": "grain with one Sb", "site": "in place of one Ta, 14 neighbours at 2.94–3.31 Å and the next at 4.68", "energy_from_the_grain_eV": 0.0, "k_mesh": [4, 4, 4], "energy_eV": -1269427.7244272572, "stress_GPa": [[-0.2729, 0.0, -0.0], [0.0, -0.2729, -0.0], [-0.0, -0.0, -0.2729]], "total_site_moment_bohr_magnetons": 0.0, "start_made_by": "relaxation in the learned potential PET-OMat", "start_angstrom": {"symbols": ["Sb", "Ta", "Ta", "Ta", "Ta", "Ta", "Ta", "Ta", "Ta", "Ta", "Ta", "Ta", "Ta", "Ta", "Ta", "Ta", "Ta", "Ta", "Ta", "Ta", "Ta", "Ta", "Ta", "Ta", "Ta", "Ta", "Ta", "Ta", "Ta", "Ta", "Ta", "Ta", "Ta", "Ta", "Ta", "Ta", "Ta", "Ta", "Ta", "Ta", "Ta", "Ta", "Ta", "Ta", "Ta", "Ta", "Ta", "Ta", "Ta", "Ta", "Ta", "Ta", "Ta", "Ta", "Ta", "Ta", "Ta", "Ta", "Ta", "Ta", "Ta", "Ta", "Ta", "Ta", "Ta", "Ta", "Ta", "Ta", "Ta", "Ta", "Ta", "Ta", "Ta", "Ta", "Ta", "Ta", "Ta", "Ta", "Ta", "Ta", "Ta", "Ta", "Ta", "Ta", "Ta", "Ta", "Ta", "Ta", "Ta", "Ta", "Ta", "Ta", "Ta", "Ta", "Ta", "Ta", "Ta", "Ta", "Ta", "Ta", "Ta", "Ta", "Ta", "Ta", "Ta", "Ta", "Ta", "Ta", "Ta", "Ta", "Ta", "Ta", "Ta", "Ta", "Ta", "Ta", "Ta", "Ta", "Ta", "Ta", "Ta", "Ta", "Ta", "Ta", "Ta", "Ta", "Ta", "Ta"], "cell": [[13.2208, 0.0, 0.0], [0.0, 13.2208, 0.0], [0.0, 0.0, 13.2208]], "positions": [[0.000457, 0.001356, 0.004553], [1.692195, 1.693093, 1.696291], [0.000457, 0.001356, 3.325916], [1.65063, 1.651528, 4.952418], [0.000457, 0.001356, 6.614953], [1.65063, 1.651528, 8.277488], [0.000457, 0.001356, 9.90399], [1.692195, 1.693093, 11.533615], [0.000457, 3.322718, 0.004553], [1.65063, 4.949221, 1.654725], [0.000457, 3.309697, 3.312894], [1.650789, 4.962287, 4.965484], [0.000457, 3.302346, 6.614953], [1.650789, 4.962287, 8.264421], [0.000457, 3.309697, 9.917012], [1.65063, 4.949221, 11.57518], [0.000457, 6.611756, 0.004553], [1.65063, 8.274291, 1.654725], [0.000457, 6.611756, 3.305543], [1.650789, 8.261224, 4.965484], [0.000457, 6.611756, 6.614953], [1.650789, 8.261224, 8.264421], [0.000457, 6.611756, 9.924363], [1.65063, 8.274291, 11.57518], [0.000457, 9.900793, 0.004553], [1.692195, 11.530418, 1.696291], [0.000457, 9.913814, 3.312894], [1.65063, 11.571983, 4.952418], [0.000457, 9.921165, 6.614953], [1.65063, 11.571983, 8.277488], [0.000457, 9.913814, 9.917012], [1.692195, 11.530418, 11.533615], [3.32182, 0.001356, 0.004553], [4.948322, 1.651528, 1.654725], [3.308799, 0.001356, 3.312894], [4.961389, 1.651687, 4.965484], [3.301447, 0.001356, 6.614953], [4.961389, 1.651687, 8.264421], [3.308799, 0.001356, 9.917012], [4.948322, 1.651528, 11.57518], [3.308799, 3.309697, 0.004553], [4.961389, 4.962287, 1.654884], [3.322757, 3.323655, 3.326852], [4.958874, 4.959772, 4.96297], [3.301191, 3.30209, 6.614953], [4.958874, 4.959772, 8.266936], [3.322757, 3.323655, 9.903053], [4.961389, 4.962287, 11.575021], [3.301447, 6.611756, 0.004553], [4.961389, 8.261224, 1.654884], [3.301191, 6.611756, 3.305287], [4.958874, 8.263739, 4.96297], [3.305206, 6.611756, 6.614953], [4.958874, 8.263739, 8.266936], [3.301191, 6.611756, 9.924619], [4.961389, 8.261224, 11.575021], [3.308799, 9.913814, 0.004553], [4.948322, 11.571983, 1.654725], [3.322757, 9.899856, 3.326852], [4.961389, 11.571824, 4.965484], [3.301191, 9.921421, 6.614953], [4.961389, 11.571824, 8.264421], [3.322757, 9.899856, 9.903053], [4.948322, 11.571983, 11.57518], [6.610857, 0.001356, 0.004553], [8.273392, 1.651528, 1.654725], [6.610857, 0.001356, 3.305543], [8.260326, 1.651687, 4.965484], [6.610857, 0.001356, 6.614953], [8.260326, 1.651687, 8.264421], [6.610857, 0.001356, 9.924363], [8.273392, 1.651528, 11.57518], [6.610857, 3.302346, 0.004553], [8.260326, 4.962287, 1.654884], [6.610857, 3.30209, 3.305287], [8.26284, 4.959772, 4.96297], [6.610857, 3.306104, 6.614953], [8.26284, 4.959772, 8.266936], [6.610857, 3.30209, 9.924619], [8.260326, 4.962287, 11.575021], [6.610857, 6.611756, 0.004553], [8.260326, 8.261224, 1.654884], [6.610857, 6.611756, 3.309301], [8.26284, 8.263739, 4.96297], [6.610857, 6.611756, 6.614953], [8.26284, 8.263739, 8.266936], [6.610857, 6.611756, 9.920604], [8.260326, 8.261224, 11.575021], [6.610857, 9.921165, 0.004553], [8.273392, 11.571983, 1.654725], [6.610857, 9.921421, 3.305287], [8.260326, 11.571824, 4.965484], [6.610857, 9.917407, 6.614953], [8.260326, 11.571824, 8.264421], [6.610857, 9.921421, 9.924619], [8.273392, 11.571983, 11.57518], [9.899894, 0.001356, 0.004553], [11.529519, 1.693093, 1.696291], [9.912916, 0.001356, 3.312894], [11.571085, 1.651528, 4.952418], [9.920267, 0.001356, 6.614953], [11.571085, 1.651528, 8.277488], [9.912916, 0.001356, 9.917012], [11.529519, 1.693093, 11.533615], [9.912916, 3.309697, 0.004553], [11.571085, 4.949221, 1.654725], [9.898958, 3.323655, 3.326852], [11.570926, 4.962287, 4.965484], [9.920523, 3.30209, 6.614953], [11.570926, 4.962287, 8.264421], [9.898958, 3.323655, 9.903053], [11.571085, 4.949221, 11.57518], [9.920267, 6.611756, 0.004553], [11.571085, 8.274291, 1.654725], [9.920523, 6.611756, 3.305287], [11.570926, 8.261224, 4.965484], [9.916509, 6.611756, 6.614953], [11.570926, 8.261224, 8.264421], [9.920523, 6.611756, 9.924619], [11.571085, 8.274291, 11.57518], [9.912916, 9.913814, 0.004553], [11.529519, 11.530418, 1.696291], [9.898958, 9.899856, 3.326852], [11.571085, 11.571983, 4.952418], [9.920523, 9.921421, 6.614953], [11.571085, 11.571983, 8.277488], [9.898958, 9.899856, 9.903053], [11.529519, 11.530418, 11.533615]]}, "relaxed_by_dft_angstrom": {"symbols": ["Sb", "Ta", "Ta", "Ta", "Ta", "Ta", "Ta", "Ta", "Ta", "Ta", "Ta", "Ta", "Ta", "Ta", "Ta", "Ta", "Ta", "Ta", "Ta", "Ta", "Ta", "Ta", "Ta", "Ta", "Ta", "Ta", "Ta", "Ta", "Ta", "Ta", "Ta", "Ta", "Ta", "Ta", "Ta", "Ta", "Ta", "Ta", "Ta", "Ta", "Ta", "Ta", "Ta", "Ta", "Ta", "Ta", "Ta", "Ta", "Ta", "Ta", "Ta", "Ta", "Ta", "Ta", "Ta", "Ta", "Ta", "Ta", "Ta", "Ta", "Ta", "Ta", "Ta", "Ta", "Ta", "Ta", "Ta", "Ta", "Ta", "Ta", "Ta", "Ta", "Ta", "Ta", "Ta", "Ta", "Ta", "Ta", "Ta", "Ta", "Ta", "Ta", "Ta", "Ta", "Ta", "Ta", "Ta", "Ta", "Ta", "Ta", "Ta", "Ta", "Ta", "Ta", "Ta", "Ta", "Ta", "Ta", "Ta", "Ta", "Ta", "Ta", "Ta", "Ta", "Ta", "Ta", "Ta", "Ta", "Ta", "Ta", "Ta", "Ta", "Ta", "Ta", "Ta", "Ta", "Ta", "Ta", "Ta", "Ta", "Ta", "Ta", "Ta", "Ta", "Ta", "Ta", "Ta", "Ta"], "cell": [[13.2208, 0.0, 0.0], [0.0, 13.2208, 0.0], [0.0, 0.0, 13.2208]], "positions": [[0.000457, 0.001356, 0.004553], [1.696754, 1.697653, 1.70085], [0.000457, 0.001356, 3.31623], [1.649613, 1.650511, 4.957316], [0.000457, 0.001356, 6.614953], [1.649613, 1.650511, 8.27259], [0.000457, 0.001356, 9.913676], [1.696754, 1.697653, 11.529056], [0.000457, 3.313033, 0.004553], [1.649613, 4.954119, 1.653709], [0.000457, 3.309542, 3.312739], [1.649947, 4.961492, 4.96469], [0.000457, 3.304475, 6.614953], [1.649947, 4.961492, 8.265216], [0.000457, 3.309542, 9.917166], [1.649613, 4.954119, 11.576197], [0.000457, 6.611756, 0.004553], [1.649613, 8.269392, 1.653709], [0.000457, 6.611756, 3.307672], [1.649947, 8.262019, 4.96469], [0.000457, 6.611756, 6.614953], [1.649947, 8.262019, 8.265216], [0.000457, 6.611756, 9.922233], [1.649613, 8.269392, 11.576197], [0.000457, 9.910479, 0.004553], [1.696754, 11.525859, 1.70085], [0.000457, 9.913969, 3.312739], [1.649613, 11.573, 4.957316], [0.000457, 9.919036, 6.614953], [1.649613, 11.573, 8.27259], [0.000457, 9.913969, 9.917166], [1.696754, 11.525859, 11.529056], [3.312134, 0.001356, 0.004553], [4.95322, 1.650511, 1.653709], [3.308644, 0.001356, 3.312739], [4.960594, 1.650845, 4.96469], [3.303577, 0.001356, 6.614953], [4.960594, 1.650845, 8.265216], [3.308644, 0.001356, 9.917166], [4.95322, 1.650511, 11.576197], [3.308644, 3.309542, 0.004553], [4.960594, 4.961492, 1.654043], [3.324285, 3.325183, 3.32838], [4.9583, 4.959198, 4.962395], [3.296403, 3.297302, 6.614953], [4.9583, 4.959198, 8.26751], [3.324285, 3.325183, 9.901525], [4.960594, 4.961492, 11.575863], [3.303577, 6.611756, 0.004553], [4.960594, 8.262019, 1.654043], [3.296403, 6.611756, 3.300499], [4.9583, 8.264313, 4.962395], [3.313568, 6.611756, 6.614953], [4.9583, 8.264313, 8.26751], [3.296403, 6.611756, 9.929407], [4.960594, 8.262019, 11.575863], [3.308644, 9.913969, 0.004553], [4.95322, 11.573, 1.653709], [3.324285, 9.898328, 3.32838], [4.960594, 11.572666, 4.96469], [3.296403, 9.926209, 6.614953], [4.960594, 11.572666, 8.265216], [3.324285, 9.898328, 9.901525], [4.95322, 11.573, 11.576197], [6.610857, 0.001356, 0.004553], [8.268494, 1.650511, 1.653709], [6.610857, 0.001356, 3.307672], [8.26112, 1.650845, 4.96469], [6.610857, 0.001356, 6.614953], [8.26112, 1.650845, 8.265216], [6.610857, 0.001356, 9.922233], [8.268494, 1.650511, 11.576197], [6.610857, 3.304475, 0.004553], [8.26112, 4.961492, 1.654043], [6.610857, 3.297302, 3.300499], [8.263415, 4.959198, 4.962395], [6.610857, 3.314466, 6.614953], [8.263415, 4.959198, 8.26751], [6.610857, 3.297302, 9.929407], [8.26112, 4.961492, 11.575863], [6.610857, 6.611756, 0.004553], [8.26112, 8.262019, 1.654043], [6.610857, 6.611756, 3.317664], [8.263415, 8.264313, 4.962395], [6.610857, 6.611756, 6.614953], [8.263415, 8.264313, 8.26751], [6.610857, 6.611756, 9.912242], [8.26112, 8.262019, 11.575863], [6.610857, 9.919036, 0.004553], [8.268494, 11.573, 1.653709], [6.610857, 9.926209, 3.300499], [8.26112, 11.572666, 4.96469], [6.610857, 9.909045, 6.614953], [8.26112, 11.572666, 8.265216], [6.610857, 9.926209, 9.929407], [8.268494, 11.573, 11.576197], [9.90958, 0.001356, 0.004553], [11.52496, 1.697653, 1.70085], [9.913071, 0.001356, 3.312739], [11.572101, 1.650511, 4.957316], [9.918138, 0.001356, 6.614953], [11.572101, 1.650511, 8.27259], [9.913071, 0.001356, 9.917166], [11.52496, 1.697653, 11.529056], [9.913071, 3.309542, 0.004553], [11.572101, 4.954119, 1.653709], [9.89743, 3.325183, 3.32838], [11.571767, 4.961492, 4.96469], [9.925311, 3.297302, 6.614953], [11.571767, 4.961492, 8.265216], [9.89743, 3.325183, 9.901525], [11.572101, 4.954119, 11.576197], [9.918138, 6.611756, 0.004553], [11.572101, 8.269392, 1.653709], [9.925311, 6.611756, 3.300499], [11.571767, 8.262019, 4.96469], [9.908146, 6.611756, 6.614953], [11.571767, 8.262019, 8.265216], [9.925311, 6.611756, 9.929407], [11.572101, 8.269392, 11.576197], [9.913071, 9.913969, 0.004553], [11.52496, 11.525859, 1.70085], [9.89743, 9.898328, 3.32838], [11.572101, 11.573, 4.957316], [9.925311, 9.926209, 6.614953], [11.572101, 11.573, 8.27259], [9.89743, 9.898328, 9.901525], [11.52496, 11.525859, 11.529056]]}}, {"cell": "clean Σ11(332) tilt boundary", "k_mesh": [4, 6, 1], "energy_eV": -795537.3763485311, "stress_GPa": [[-1.1712, 0.0, -0.0], [0.0, -0.2354, -0.0], [-0.0, -0.0, 0.5971]], "total_site_moment_bohr_magnetons": 0.0, "start_made_by": "relaxation in the learned potential PET-OMat", "start_angstrom": {"symbols": ["Ta", "Ta", "Ta", "Ta", "Ta", "Ta", "Ta", "Ta", "Ta", "Ta", "Ta", "Ta", "Ta", "Ta", "Ta", "Ta", "Ta", "Ta", "Ta", "Ta", "Ta", "Ta", "Ta", "Ta", "Ta", "Ta", "Ta", "Ta", "Ta", "Ta", "Ta", "Ta", "Ta", "Ta", "Ta", "Ta", "Ta", "Ta", "Ta", "Ta", "Ta", "Ta", "Ta", "Ta", "Ta", "Ta", "Ta", "Ta", "Ta", "Ta", "Ta", "Ta", "Ta", "Ta", "Ta", "Ta", "Ta", "Ta", "Ta", "Ta", "Ta", "Ta", "Ta", "Ta", "Ta", "Ta", "Ta", "Ta", "Ta", "Ta", "Ta", "Ta", "Ta", "Ta", "Ta", "Ta", "Ta", "Ta", "Ta", "Ta"], "cell": [[9.348517, -0.0, 0.0], [0.0, 5.481054, 0.0], [0.0, 0.0, 28.438871]], "positions": [[5.85317, 3.288017, 21.998238], [8.190299, 1.697845, 22.157247], [5.85317, 0.303761, 23.309575], [8.190299, 4.204985, 23.75922], [5.85317, 2.772866, 24.645534], [8.190299, 1.244891, 25.220324], [5.85317, 5.255271, 26.006333], [8.190299, 3.755041, 26.669525], [5.85317, 2.259734, 27.398179], [8.190299, 0.774273, 28.089296], [1.178911, 4.753083, 0.368578], [3.51604, 3.267622, 1.059695], [1.178911, 1.772315, 1.788349], [3.51604, 0.272085, 2.45154], [1.178911, 4.282465, 3.23755], [3.51604, 2.75449, 3.81234], [1.178911, 1.322371, 4.698653], [3.51604, 5.223596, 5.148298], [1.178911, 3.829511, 6.300626], [3.51604, 2.239339, 6.459635], [5.85317, 0.54749, 20.679071], [3.51604, 4.438372, 20.520062], [5.85317, 3.044288, 19.367734], [3.51604, 1.464458, 18.918089], [5.85317, 0.032339, 18.031776], [3.51604, 3.985418, 17.456985], [5.85317, 2.514744, 16.670976], [3.51604, 1.014514, 16.007784], [5.85317, 5.000261, 15.27913], [3.51604, 3.5148, 14.588013], [5.85317, 2.012556, 13.86986], [3.51604, 0.527095, 13.178743], [5.85317, 4.512842, 12.450089], [3.51604, 3.012612, 11.786898], [5.85317, 1.541938, 11.000888], [3.51604, 5.495017, 10.426098], [5.85317, 4.062898, 9.539785], [3.51604, 2.483068, 9.09014], [5.85317, 1.088984, 7.937812], [3.51604, 4.979866, 7.778803], [1.178911, 3.288017, 21.998238], [3.51604, 1.697845, 22.157247], [1.178911, 0.303761, 23.309575], [3.51604, 4.204985, 23.75922], [1.178911, 2.772866, 24.645534], [3.51604, 1.244891, 25.220324], [1.178911, 5.255271, 26.006333], [3.51604, 3.755041, 26.669525], [1.178911, 2.259734, 27.398179], [3.51604, 0.774273, 28.089296], [5.85317, 4.753083, 0.368578], [8.190299, 3.267622, 1.059695], [5.85317, 1.772315, 1.788349], [8.190299, 0.272085, 2.45154], [5.85317, 4.282465, 3.23755], [8.190299, 2.75449, 3.81234], [5.85317, 1.322371, 4.698653], [8.190299, 5.223596, 5.148298], [5.85317, 3.829511, 6.300626], [8.190299, 2.239339, 6.459635], [1.178911, 0.54749, 20.679071], [8.190299, 4.438372, 20.520062], [1.178911, 3.044288, 19.367734], [8.190299, 1.464458, 18.918089], [1.178911, 0.032339, 18.031776], [8.190299, 3.985418, 17.456985], [1.178911, 2.514744, 16.670976], [8.190299, 1.014514, 16.007784], [1.178911, 5.000261, 15.27913], [8.190299, 3.5148, 14.588013], [1.178911, 2.012556, 13.86986], [8.190299, 0.527095, 13.178743], [1.178911, 4.512842, 12.450089], [8.190299, 3.012612, 11.786898], [1.178911, 1.541938, 11.000888], [8.190299, 5.495017, 10.426098], [1.178911, 4.062898, 9.539785], [8.190299, 2.483068, 9.09014], [1.178911, 1.088984, 7.937812], [8.190299, 4.979866, 7.778803]]}, "relaxed_by_dft_angstrom": {"symbols": ["Ta", "Ta", "Ta", "Ta", "Ta", "Ta", "Ta", "Ta", "Ta", "Ta", "Ta", "Ta", "Ta", "Ta", "Ta", "Ta", "Ta", "Ta", "Ta", "Ta", "Ta", "Ta", "Ta", "Ta", "Ta", "Ta", "Ta", "Ta", "Ta", "Ta", "Ta", "Ta", "Ta", "Ta", "Ta", "Ta", "Ta", "Ta", "Ta", "Ta", "Ta", "Ta", "Ta", "Ta", "Ta", "Ta", "Ta", "Ta", "Ta", "Ta", "Ta", "Ta", "Ta", "Ta", "Ta", "Ta", "Ta", "Ta", "Ta", "Ta", "Ta", "Ta", "Ta", "Ta", "Ta", "Ta", "Ta", "Ta", "Ta", "Ta", "Ta", "Ta", "Ta", "Ta", "Ta", "Ta", "Ta", "Ta", "Ta", "Ta"], "cell": [[9.348517, 0.0, 0.0], [0.0, 5.481054, 0.0], [0.0, 0.0, 28.438871]], "positions": [[5.85317, 3.276907, 22.007312], [8.190299, 1.690925, 22.125969], [5.85317, 0.286751, 23.280063], [8.190299, 4.209502, 23.778379], [5.85317, 2.76092, 24.634595], [8.190299, 1.24872, 25.24678], [5.85317, 5.25203, 25.992654], [8.190299, 3.761861, 26.69059], [5.85317, 2.259478, 27.392755], [8.190299, 0.776285, 28.102519], [1.178911, 4.751072, 0.355355], [3.51604, 3.267878, 1.065118], [1.178911, 1.765496, 1.767283], [3.51604, 0.275326, 2.46522], [1.178911, 4.278636, 3.211094], [3.51604, 2.766436, 3.823278], [1.178911, 1.317854, 4.679494], [3.51604, 5.240605, 5.17781], [1.178911, 3.836431, 6.331905], [3.51604, 2.250449, 6.450561], [5.85317, 0.53638, 20.669997], [3.51604, 4.431452, 20.55134], [5.85317, 3.027278, 19.397246], [3.51604, 1.468975, 18.89893], [5.85317, 0.020393, 18.042714], [3.51604, 3.989247, 17.430529], [5.85317, 2.511503, 16.684655], [3.51604, 1.021334, 15.986719], [5.85317, 5.000005, 15.284554], [3.51604, 3.516812, 14.57479], [5.85317, 2.010545, 13.883083], [3.51604, 0.527351, 13.17332], [5.85317, 4.506023, 12.471155], [3.51604, 3.015853, 11.773218], [5.85317, 1.538109, 11.027344], [3.51604, 5.506963, 10.41516], [5.85317, 4.058381, 9.558944], [3.51604, 2.500078, 9.060628], [5.85317, 1.095904, 7.906533], [3.51604, 4.990976, 7.787877], [1.178911, 3.276907, 22.007312], [3.51604, 1.690925, 22.125969], [1.178911, 0.286751, 23.280063], [3.51604, 4.209502, 23.778379], [1.178911, 2.76092, 24.634595], [3.51604, 1.24872, 25.24678], [1.178911, 5.25203, 25.992654], [3.51604, 3.761861, 26.69059], [1.178911, 2.259478, 27.392755], [3.51604, 0.776285, 28.102519], [5.85317, 4.751072, 0.355355], [8.190299, 3.267878, 1.065118], [5.85317, 1.765496, 1.767283], [8.190299, 0.275326, 2.46522], [5.85317, 4.278636, 3.211094], [8.190299, 2.766436, 3.823278], [5.85317, 1.317854, 4.679494], [8.190299, 5.240605, 5.17781], [5.85317, 3.836431, 6.331905], [8.190299, 2.250449, 6.450561], [1.178911, 0.53638, 20.669997], [8.190299, 4.431452, 20.55134], [1.178911, 3.027278, 19.397246], [8.190299, 1.468975, 18.89893], [1.178911, 0.020393, 18.042714], [8.190299, 3.989247, 17.430529], [1.178911, 2.511503, 16.684655], [8.190299, 1.021334, 15.986719], [1.178911, 5.000005, 15.284554], [8.190299, 3.516812, 14.57479], [1.178911, 2.010545, 13.883083], [8.190299, 0.527351, 13.17332], [1.178911, 4.506023, 12.471155], [8.190299, 3.015853, 11.773218], [1.178911, 1.538109, 11.027344], [8.190299, 5.506963, 10.41516], [1.178911, 4.058381, 9.558944], [8.190299, 2.500078, 9.060628], [1.178911, 1.095904, 7.906533], [8.190299, 4.990976, 7.787877]]}}, {"cell": "Σ11(332) tilt boundary with one Sb", "site": "in place of one Ta, 0.1 Å from site 1, with like sites only 3.05 Å apart, 12 neighbours at 2.71–3.20 Å and the next at 4.43", "energy_from_the_grain_eV": -0.481, "k_mesh": [4, 6, 1], "energy_eV": -792093.1084511721, "stress_GPa": [[-1.2786, -0.0, -0.0], [-0.0, -0.389, -0.2642], [-0.0, -0.2642, 0.2251]], "total_site_moment_bohr_magnetons": 0.0, "start_made_by": "relaxation in the learned potential PET-OMat", "start_angstrom": {"symbols": ["Ta", "Ta", "Ta", "Ta", "Ta", "Ta", "Ta", "Ta", "Ta", "Ta", "Ta", "Ta", "Ta", "Ta", "Ta", "Ta", "Ta", "Ta", "Ta", "Ta", "Ta", "Ta", "Ta", "Ta", "Ta", "Ta", "Ta", "Ta", "Ta", "Ta", "Ta", "Ta", "Ta", "Ta", "Ta", "Ta", "Ta", "Ta", "Ta", "Ta", "Ta", "Ta", "Ta", "Ta", "Ta", "Ta", "Ta", "Ta", "Ta", "Ta", "Ta", "Ta", "Ta", "Ta", "Ta", "Ta", "Ta", "Ta", "Ta", "Sb", "Ta", "Ta", "Ta", "Ta", "Ta", "Ta", "Ta", "Ta", "Ta", "Ta", "Ta", "Ta", "Ta", "Ta", "Ta", "Ta", "Ta", "Ta", "Ta", "Ta"], "cell": [[9.348517, 0.0, 0.0], [0.0, 5.481054, 0.0], [0.0, 0.0, 28.438871]], "positions": [[5.855476, 3.203342, 21.970786], [8.193998, 1.614533, 22.211057], [5.856323, 0.190282, 23.241808], [8.193998, 4.131159, 23.796022], [5.854378, 2.665164, 24.607521], [8.193998, 1.166351, 25.253747], [5.854895, 5.157672, 25.972232], [8.193998, 3.672202, 26.680519], [5.850622, 2.16319, 27.38171], [8.193998, 0.679153, 28.080916], [1.190858, 4.660459, 0.343323], [3.519739, 3.163203, 1.056261], [1.175134, 1.674161, 1.771844], [3.519739, 0.169161, 2.444622], [1.180181, 4.181011, 3.215385], [3.519739, 2.650304, 3.801318], [1.188878, 1.199958, 4.713659], [3.519739, 5.156731, 5.1418], [1.204781, 3.840833, 6.436594], [3.519739, 2.265842, 6.412386], [5.856288, 0.582906, 20.63507], [3.519739, 4.477506, 20.636944], [5.857386, 3.128174, 19.366867], [3.519739, 1.559289, 18.944337], [5.855245, 0.121487, 18.024353], [3.519739, 4.074154, 17.451986], [5.854745, 2.608319, 16.678157], [3.519739, 1.112488, 16.001443], [5.855505, 5.098063, 15.29093], [3.519739, 3.613694, 14.584111], [5.851162, 2.106992, 13.895311], [3.519739, 0.626062, 13.175954], [5.849612, 4.607553, 12.493992], [3.519739, 3.120786, 11.765903], [5.866295, 1.635577, 11.059632], [3.519739, 5.618864, 10.39406], [5.860165, 4.145898, 9.604621], [3.519739, 2.616194, 9.019938], [5.849817, 1.179469, 8.046721], [3.519739, 5.115293, 7.741202], [1.184003, 3.203342, 21.970786], [3.519739, 1.613354, 22.214898], [1.183156, 0.190282, 23.241808], [3.519739, 4.13207, 23.797955], [1.185101, 2.665164, 24.607521], [3.519739, 1.167087, 25.261211], [1.184584, 5.157672, 25.972232], [3.519739, 3.673958, 26.688534], [1.188857, 2.16319, 27.38171], [3.519739, 0.678478, 28.098815], [5.848621, 4.660459, 0.343323], [8.193998, 3.16954, 0.997468], [5.864345, 1.674161, 1.771844], [8.193998, 0.154994, 2.427404], [5.859298, 4.181011, 3.215385], [8.193998, 2.630429, 3.705316], [5.850601, 1.199958, 4.713659], [8.193998, 5.081718, 5.106004], [5.834697, 3.840833, 6.436594], [8.193998, 2.178824, 6.402328], [1.183191, 0.582906, 20.63507], [8.193998, 4.477635, 20.641586], [1.182093, 3.128174, 19.366867], [8.193998, 1.556761, 18.944148], [1.184233, 0.121487, 18.024353], [8.193998, 4.073469, 17.454034], [1.184733, 2.608319, 16.678157], [8.193998, 1.111809, 16.007354], [1.183974, 5.098063, 15.29093], [8.193998, 3.612283, 14.590914], [1.188316, 2.106992, 13.895311], [8.193998, 0.628294, 13.190782], [1.189867, 4.607553, 12.493992], [8.193998, 3.12864, 11.819278], [1.173183, 1.635577, 11.059632], [8.193998, 5.608291, 10.401749], [1.179313, 4.145898, 9.604621], [8.193998, 2.600931, 9.100277], [1.189662, 1.179469, 8.046721], [8.193998, 5.055809, 7.761164]]}, "relaxed_by_dft_angstrom": {"symbols": ["Ta", "Ta", "Ta", "Ta", "Ta", "Ta", "Ta", "Ta", "Ta", "Ta", "Ta", "Ta", "Ta", "Ta", "Ta", "Ta", "Ta", "Ta", "Ta", "Ta", "Ta", "Ta", "Ta", "Ta", "Ta", "Ta", "Ta", "Ta", "Ta", "Ta", "Ta", "Ta", "Ta", "Ta", "Ta", "Ta", "Ta", "Ta", "Ta", "Ta", "Ta", "Ta", "Ta", "Ta", "Ta", "Ta", "Ta", "Ta", "Ta", "Ta", "Ta", "Ta", "Ta", "Ta", "Ta", "Ta", "Ta", "Ta", "Ta", "Sb", "Ta", "Ta", "Ta", "Ta", "Ta", "Ta", "Ta", "Ta", "Ta", "Ta", "Ta", "Ta", "Ta", "Ta", "Ta", "Ta", "Ta", "Ta", "Ta", "Ta"], "cell": [[9.348517, 0.0, 0.0], [0.0, 5.481054, 0.0], [0.0, 0.0, 28.438871]], "positions": [[5.856331, 3.229054, 21.979925], [8.193998, 1.645324, 22.19233], [5.855722, 0.221014, 23.260536], [8.193998, 4.147398, 23.797987], [5.853938, 2.693468, 24.617885], [8.193998, 1.182324, 25.242771], [5.85461, 5.177354, 25.979728], [8.193998, 3.68984, 26.677261], [5.853747, 2.179, 27.388438], [8.193998, 0.689932, 28.084349], [1.188898, 4.664988, 0.34666], [3.519739, 3.177546, 1.064718], [1.185188, 1.68397, 1.779963], [3.519739, 0.171598, 2.448364], [1.175985, 4.191991, 3.216123], [3.519739, 2.655527, 3.800968], [1.184564, 1.210738, 4.728025], [3.519739, 5.170953, 5.127557], [1.182138, 3.811779, 6.397544], [3.519739, 2.312072, 6.430212], [5.85686, 0.556343, 20.655179], [3.519739, 4.455036, 20.593909], [5.857138, 3.086831, 19.37366], [3.519739, 1.524954, 18.933589], [5.855746, 0.090889, 18.038191], [3.519739, 4.0595, 17.447212], [5.854911, 2.591548, 16.683971], [3.519739, 1.105725, 15.997639], [5.85543, 5.089419, 15.293891], [3.519739, 3.609402, 14.582561], [5.856522, 2.107867, 13.88548], [3.519739, 0.624399, 13.173464], [5.85237, 4.602811, 12.481683], [3.519739, 3.115726, 11.774102], [5.855891, 1.631335, 11.042174], [3.519739, 5.59428, 10.395028], [5.865558, 4.145196, 9.605026], [3.519739, 2.599928, 9.054309], [5.855302, 1.171452, 8.071718], [3.519739, 5.121597, 7.732931], [1.183148, 3.229054, 21.979925], [3.519739, 1.646271, 22.18834], [1.183756, 0.221014, 23.260536], [3.519739, 4.152981, 23.79457], [1.185541, 2.693468, 24.617885], [3.519739, 1.18736, 25.25476], [1.184869, 5.177354, 25.979728], [3.519739, 3.686622, 26.688225], [1.185731, 2.179, 27.388438], [3.519739, 0.692528, 28.099273], [5.85058, 4.664988, 0.34666], [8.193998, 3.185646, 1.011225], [5.854291, 1.68397, 1.779963], [8.193998, 0.176802, 2.429988], [5.863494, 4.191991, 3.216123], [8.193998, 2.629377, 3.736405], [5.854915, 1.210738, 4.728025], [8.193998, 5.065725, 5.082518], [5.85734, 3.811779, 6.397544], [8.193998, 2.153496, 6.410439], [1.182618, 0.556343, 20.655179], [8.193998, 4.452126, 20.598672], [1.182341, 3.086831, 19.37366], [8.193998, 1.522519, 18.93182], [1.183732, 0.090889, 18.038191], [8.193998, 4.054473, 17.445489], [1.184567, 2.591548, 16.683971], [8.193998, 1.101919, 16.008281], [1.184049, 5.089419, 15.293891], [8.193998, 3.614154, 14.590865], [1.182957, 2.107867, 13.88548], [8.193998, 0.623948, 13.180035], [1.187108, 4.602811, 12.481683], [8.193998, 3.126332, 11.814687], [1.183587, 1.631335, 11.042174], [8.193998, 5.609682, 10.396485], [1.17392, 4.145196, 9.605026], [8.193998, 2.586861, 9.086922], [1.184176, 1.171452, 8.071718], [8.193998, 5.042385, 7.754917]]}}, {"cell": "Σ11(332) tilt boundary with one Sb", "site": "in place of one Ta, 0.1 Å from site 6, 14 neighbours at 2.89–3.70 Å and the next at 4.35", "energy_from_the_grain_eV": 0.045, "k_mesh": [4, 6, 1], "energy_eV": -792092.5746613103, "stress_GPa": [[-1.4611, -0.0, -0.0], [-0.0, -0.6267, 0.0335], [-0.0, 0.0335, -0.1555]], "total_site_moment_bohr_magnetons": 0.0, "start_made_by": "relaxation in the learned potential PET-OMat", "start_angstrom": {"symbols": ["Ta", "Ta", "Ta", "Ta", "Ta", "Ta", "Ta", "Ta", "Ta", "Ta", "Ta", "Ta", "Ta", "Ta", "Ta", "Ta", "Ta", "Ta", "Ta", "Ta", "Ta", "Ta", "Ta", "Ta", "Ta", "Ta", "Ta", "Ta", "Ta", "Ta", "Ta", "Ta", "Ta", "Ta", "Ta", "Ta", "Ta", "Ta", "Ta", "Ta", "Ta", "Ta", "Ta", "Ta", "Ta", "Ta", "Ta", "Ta", "Ta", "Ta", "Ta", "Ta", "Ta", "Ta", "Ta", "Ta", "Ta", "Ta", "Ta", "Ta", "Ta", "Ta", "Ta", "Ta", "Ta", "Ta", "Ta", "Ta", "Ta", "Ta", "Ta", "Ta", "Ta", "Ta", "Sb", "Ta", "Ta", "Ta", "Ta", "Ta"], "cell": [[9.348517, 0.0, 0.0], [0.0, 5.481054, 0.0], [0.0, 0.0, 28.438871]], "positions": [[5.856872, 3.230734, 22.148795], [8.193986, 1.641883, 21.865655], [5.856872, 0.567747, 23.429833], [8.194007, 4.479748, 23.550717], [5.856872, 3.103579, 24.751047], [8.194099, 1.532658, 25.188286], [5.856872, 5.584211, 26.0758], [8.194038, 4.058634, 26.655784], [5.856872, 2.591571, 27.434349], [8.193304, 1.090752, 28.098376], [1.182613, 5.079569, 0.367692], [3.520518, 3.595419, 1.071833], [1.182613, 2.089543, 1.762758], [3.521039, 0.61822, 2.49101], [1.182613, 4.592902, 3.161276], [3.525655, 3.12235, 3.88297], [1.182613, 1.61257, 4.608558], [3.526563, 5.617831, 5.283153], [1.182613, 4.158811, 6.06195], [3.500002, 2.604976, 6.588668], [5.856872, 0.225517, 20.823743], [3.519398, 4.139924, 20.373761], [5.856872, 2.683839, 19.519051], [3.520166, 1.184905, 18.870402], [5.856872, -0.311713, 18.137528], [3.525753, 3.687329, 17.425539], [5.856872, 2.177375, 16.74649], [3.519869, 0.703165, 16.019034], [5.856872, 4.667796, 15.336965], [3.513482, 3.176686, 14.620769], [5.856872, 1.698535, 13.885453], [3.5465, 0.160265, 13.273716], [5.856872, 4.206836, 12.472555], [3.594455, 2.651927, 11.895775], [5.856872, 1.140926, 10.914351], [3.443843, 5.095033, 10.574235], [5.856872, 3.740935, 9.428325], [3.513328, 2.214025, 9.193342], [5.856872, 1.245518, 7.557044], [3.588105, 5.063292, 7.951814], [1.182613, 3.231466, 22.146791], [3.519758, 1.641883, 21.865655], [1.182613, 0.567092, 23.426626], [3.519737, 4.479748, 23.550717], [1.182613, 3.102344, 24.749442], [3.519644, 1.532658, 25.188286], [1.182613, 5.58341, 26.073531], [3.519706, 4.058634, 26.655784], [1.182613, 2.590044, 27.433291], [3.520439, 1.090752, 28.098376], [5.856872, 5.0806, 0.36962], [8.193225, 3.595419, 1.071833], [5.856872, 2.091985, 1.76518], [8.192704, 0.61822, 2.49101], [5.856872, 4.600076, 3.171551], [8.188089, 3.12235, 3.88297], [5.856872, 1.628816, 4.608886], [8.187181, 5.617831, 5.283153], [5.856872, 4.163257, 6.108776], [8.213741, 2.604976, 6.588668], [1.182613, 0.22613, 20.819794], [8.194345, 4.139924, 20.373761], [1.182613, 2.68479, 19.516241], [8.193578, 1.184905, 18.870402], [1.182613, -0.314079, 18.133575], [8.187991, 3.687329, 17.425539], [1.182613, 2.180485, 16.750828], [8.193875, 0.703165, 16.019034], [1.182613, 4.671121, 15.318142], [8.200262, 3.176686, 14.620769], [1.182613, 1.677325, 13.959671], [8.167244, 0.160265, 13.273716], [1.182613, 4.182135, 12.467148], [8.119289, 2.651927, 11.895775], [1.182613, 1.381601, 10.978693], [8.269901, 5.095033, 10.574235], [1.182613, 3.814148, 8.994528], [8.200416, 2.214025, 9.193342], [1.182613, 1.130565, 7.541096], [8.125638, 5.063292, 7.951814]]}, "relaxed_by_dft_angstrom": {"symbols": ["Ta", "Ta", "Ta", "Ta", "Ta", "Ta", "Ta", "Ta", "Ta", "Ta", "Ta", "Ta", "Ta", "Ta", "Ta", "Ta", "Ta", "Ta", "Ta", "Ta", "Ta", "Ta", "Ta", "Ta", "Ta", "Ta", "Ta", "Ta", "Ta", "Ta", "Ta", "Ta", "Ta", "Ta", "Ta", "Ta", "Ta", "Ta", "Ta", "Ta", "Ta", "Ta", "Ta", "Ta", "Ta", "Ta", "Ta", "Ta", "Ta", "Ta", "Ta", "Ta", "Ta", "Ta", "Ta", "Ta", "Ta", "Ta", "Ta", "Ta", "Ta", "Ta", "Ta", "Ta", "Ta", "Ta", "Ta", "Ta", "Ta", "Ta", "Ta", "Ta", "Ta", "Ta", "Sb", "Ta", "Ta", "Ta", "Ta", "Ta"], "cell": [[9.348517, 0.0, 0.0], [0.0, 5.481054, 0.0], [0.0, 0.0, 28.438871]], "positions": [[5.856872, 3.286498, 22.103063], [8.194167, 1.701243, 21.992465], [5.856872, 0.542839, 23.440687], [8.19535, 4.43968, 23.5612], [5.856872, 3.035635, 24.706337], [8.194459, 1.478565, 25.206148], [5.856872, 5.508538, 26.060121], [8.194488, 3.997168, 26.667788], [5.856872, 2.517838, 27.413178], [8.193785, 1.024304, 28.108733], [1.182613, 5.001274, 0.3677], [3.52177, 3.519805, 1.075908], [1.182613, 2.015052, 1.762501], [3.521582, 0.530056, 2.478795], [1.182613, 4.505097, 3.16959], [3.527934, 3.02272, 3.875127], [1.182613, 1.523217, 4.600776], [3.528047, 5.500075, 5.247873], [1.182613, 4.059737, 6.030001], [3.505871, 2.497726, 6.57983], [5.856872, 0.29872, 20.834928], [3.521083, 4.21685, 20.342915], [5.856872, 2.767695, 19.485423], [3.519952, 1.256006, 18.867999], [5.856872, -0.2232, 18.131231], [3.524885, 3.76996, 17.431838], [5.856872, 2.262637, 16.739924], [3.518083, 0.78964, 16.018262], [5.856872, 4.749076, 15.344902], [3.516332, 3.279324, 14.617404], [5.856872, 1.784484, 13.907571], [3.535952, 0.280469, 13.242167], [5.856872, 4.319795, 12.478723], [3.585889, 2.781461, 11.859371], [5.856872, 1.29857, 11.00707], [3.49772, 5.179538, 10.535163], [5.856872, 3.791445, 9.434406], [3.521058, 2.20798, 9.180595], [5.856872, 1.121347, 7.698115], [3.547773, 4.972595, 7.922805], [1.182613, 3.291547, 22.097723], [3.519577, 1.701243, 21.992465], [1.182613, 0.545425, 23.432337], [3.518393, 4.43968, 23.5612], [1.182613, 3.032061, 24.703911], [3.519285, 1.478565, 25.206148], [1.182613, 5.505297, 26.057747], [3.519256, 3.997168, 26.667788], [1.182613, 2.514184, 27.411516], [3.519958, 1.024304, 28.108733], [5.856872, 5.005828, 0.37186], [8.191974, 3.519805, 1.075908], [5.856872, 2.014961, 1.773361], [8.192162, 0.530056, 2.478795], [5.856872, 4.514051, 3.189275], [8.18581, 3.02272, 3.875127], [5.856872, 1.534558, 4.634386], [8.185697, 5.500075, 5.247873], [5.856872, 4.060171, 6.079043], [8.207873, 2.497726, 6.57983], [1.182613, 0.295483, 20.827644], [8.192661, 4.21685, 20.342915], [1.182613, 2.76887, 19.477258], [8.193792, 1.256006, 18.867999], [1.182613, -0.223524, 18.120606], [8.188859, 3.76996, 17.431838], [1.182613, 2.272615, 16.750353], [8.19566, 0.78964, 16.018262], [1.182613, 4.765596, 15.309465], [8.197411, 3.279324, 14.617404], [1.182613, 1.793289, 13.989992], [8.177792, 0.280469, 13.242167], [1.182613, 4.262891, 12.459484], [8.127855, 2.781461, 11.859371], [1.182613, 1.409993, 11.032109], [8.216024, 5.179538, 10.535163], [1.182613, 3.757888, 9.067719], [8.192686, 2.20798, 9.180595], [1.182613, 1.06035, 7.579846], [8.165971, 4.972595, 7.922805]]}}, {"cell": "clean Σ5(310) tilt boundary", "k_mesh": [3, 3, 2], "energy_eV": -1073966.1591123475, "stress_GPa": [[4.445, -0.6152, -0.0], [-0.6152, 2.4712, -0.0], [-0.0, -0.0, -0.3537]], "total_site_moment_bohr_magnetons": 0.0, "start_made_by": "relaxation in the learned potential PET-OMat", "start_angstrom": {"symbols": ["Ta", "Ta", "Ta", "Ta", "Ta", "Ta", "Ta", "Ta", "Ta", "Ta", "Ta", "Ta", "Ta", "Ta", "Ta", "Ta", "Ta", "Ta", "Ta", "Ta", "Ta", "Ta", "Ta", "Ta", "Ta", "Ta", "Ta", "Ta", "Ta", "Ta", "Ta", "Ta", "Ta", "Ta", "Ta", "Ta", "Ta", "Ta", "Ta", "Ta", "Ta", "Ta", "Ta", "Ta", "Ta", "Ta", "Ta", "Ta", "Ta", "Ta", "Ta", "Ta", "Ta", "Ta", "Ta", "Ta", "Ta", "Ta", "Ta", "Ta", "Ta", "Ta", "Ta", "Ta", "Ta", "Ta", "Ta", "Ta", "Ta", "Ta", "Ta", "Ta", "Ta", "Ta", "Ta", "Ta", "Ta", "Ta", "Ta", "Ta", "Ta", "Ta", "Ta", "Ta", "Ta", "Ta", "Ta", "Ta", "Ta", "Ta", "Ta", "Ta", "Ta", "Ta", "Ta", "Ta", "Ta", "Ta", "Ta", "Ta", "Ta", "Ta", "Ta", "Ta", "Ta", "Ta", "Ta", "Ta"], "cell": [[9.9156, 0.0, 0.0], [0.0, 10.45196, 0.0], [0.0, 0.0, 19.384134]], "positions": [[1.905677, 3.169323, 15.113275], [3.270764, 1.072866, 16.340495], [3.306898, 4.195458, 17.277204], [1.675744, 2.128927, 18.342843], [9.922451, 0.007897, 19.390489], [3.295758, 3.112848, 1.054], [1.664604, 1.046316, 2.11964], [1.700738, 4.168909, 3.056348], [3.065825, 2.072451, 4.283569], [1.079377, 0.556333, 13.975636], [4.097064, 3.685856, 12.748415], [2.480598, 1.582468, 11.811707], [2.502044, 4.741917, 10.746067], [0.833151, 2.620887, 9.698422], [2.469458, 0.499858, 8.650776], [2.490904, 3.659306, 7.585136], [0.874438, 1.555919, 6.648428], [3.892125, 4.685441, 5.421208], [3.558277, 8.395303, 15.113275], [4.923364, 6.298846, 16.340495], [4.959498, 9.421438, 17.277204], [3.328344, 7.354907, 18.342843], [1.659451, 5.233877, 19.390489], [4.948358, 8.338828, 1.054], [3.317204, 6.272296, 2.11964], [3.353338, 9.394889, 3.056348], [4.718425, 7.298431, 4.283569], [2.731977, 5.782313, 13.975636], [5.749664, 8.911836, 12.748415], [4.133198, 6.808448, 11.811707], [4.154644, 9.967897, 10.746067], [2.485751, 7.846867, 9.698422], [4.122058, 5.725838, 8.650776], [4.143504, 8.885286, 7.585136], [2.527038, 6.781899, 6.648428], [5.544725, 9.911421, 5.421208], [5.210877, 3.169323, 15.113275], [6.575964, 1.072866, 16.340495], [6.612098, 4.195458, 17.277204], [4.980944, 2.128927, 18.342843], [3.312051, 0.007897, 19.390489], [6.600958, 3.112848, 1.054], [4.969804, 1.046316, 2.11964], [5.005938, 4.168909, 3.056348], [6.371025, 2.072451, 4.283569], [4.384577, 0.556333, 13.975636], [7.402264, 3.685856, 12.748415], [5.785798, 1.582468, 11.811707], [5.807244, 4.741917, 10.746067], [4.138351, 2.620887, 9.698422], [5.774658, 0.499858, 8.650776], [5.796104, 3.659306, 7.585136], [4.179638, 1.555919, 6.648428], [7.197325, 4.685441, 5.421208], [6.863477, 8.395303, 15.113275], [8.228564, 6.298846, 16.340495], [8.264698, 9.421438, 17.277204], [6.633544, 7.354907, 18.342843], [4.964651, 5.233877, 19.390489], [8.253558, 8.338828, 1.054], [6.622404, 6.272296, 2.11964], [6.658538, 9.394889, 3.056348], [8.023625, 7.298431, 4.283569], [6.037177, 5.782313, 13.975636], [9.054864, 8.911836, 12.748415], [7.438398, 6.808448, 11.811707], [7.459844, 9.967897, 10.746067], [5.790951, 7.846867, 9.698422], [7.427258, 5.725838, 8.650776], [7.448704, 8.885286, 7.585136], [5.832238, 6.781899, 6.648428], [8.849925, 9.911421, 5.421208], [8.516077, 3.169323, 15.113275], [9.881164, 1.072866, 16.340495], [9.917298, 4.195458, 17.277204], [8.286144, 2.128927, 18.342843], [6.617251, 0.007897, 19.390489], [9.906158, 3.112848, 1.054], [8.275004, 1.046316, 2.11964], [8.311138, 4.168909, 3.056348], [9.676225, 2.072451, 4.283569], [7.689777, 0.556333, 13.975636], [0.791864, 3.685856, 12.748415], [9.090998, 1.582468, 11.811707], [9.112444, 4.741917, 10.746067], [7.443551, 2.620887, 9.698422], [9.079858, 0.499858, 8.650776], [9.101304, 3.659306, 7.585136], [7.484838, 1.555919, 6.648428], [0.586925, 4.685441, 5.421208], [0.253077, 8.395303, 15.113275], [1.618164, 6.298846, 16.340495], [1.654298, 9.421438, 17.277204], [0.023144, 7.354907, 18.342843], [8.269851, 5.233877, 19.390489], [1.643158, 8.338828, 1.054], [9.927604, 6.272296, 2.11964], [0.048138, 9.394889, 3.056348], [1.413225, 7.298431, 4.283569], [9.342377, 5.782313, 13.975636], [2.444464, 8.911836, 12.748415], [0.827998, 6.808448, 11.811707], [0.849444, 9.967897, 10.746067], [9.096151, 7.846867, 9.698422], [0.816858, 5.725838, 8.650776], [0.838304, 8.885286, 7.585136], [9.137438, 6.781899, 6.648428], [2.239525, 9.911421, 5.421208]]}, "relaxed_by_dft_angstrom": {"symbols": ["Ta", "Ta", "Ta", "Ta", "Ta", "Ta", "Ta", "Ta", "Ta", "Ta", "Ta", "Ta", "Ta", "Ta", "Ta", "Ta", "Ta", "Ta", "Ta", "Ta", "Ta", "Ta", "Ta", "Ta", "Ta", "Ta", "Ta", "Ta", "Ta", "Ta", "Ta", "Ta", "Ta", "Ta", "Ta", "Ta", "Ta", "Ta", "Ta", "Ta", "Ta", "Ta", "Ta", "Ta", "Ta", "Ta", "Ta", "Ta", "Ta", "Ta", "Ta", "Ta", "Ta", "Ta", "Ta", "Ta", "Ta", "Ta", "Ta", "Ta", "Ta", "Ta", "Ta", "Ta", "Ta", "Ta", "Ta", "Ta", "Ta", "Ta", "Ta", "Ta", "Ta", "Ta", "Ta", "Ta", "Ta", "Ta", "Ta", "Ta", "Ta", "Ta", "Ta", "Ta", "Ta", "Ta", "Ta", "Ta", "Ta", "Ta", "Ta", "Ta", "Ta", "Ta", "Ta", "Ta", "Ta", "Ta", "Ta", "Ta", "Ta", "Ta", "Ta", "Ta", "Ta", "Ta", "Ta", "Ta"], "cell": [[9.9156, 0.0, 0.0], [0.0, 10.45196, 0.0], [0.0, 0.0, 19.384134]], "positions": [[1.894236, 3.07881, 15.076923], [3.283706, 1.064273, 16.367725], [3.313852, 4.16955, 17.258926], [1.668382, 2.124021, 18.364263], [9.922451, 0.007897, 19.390489], [3.30312, 3.117753, 1.03258], [1.65765, 1.072225, 2.137918], [1.687796, 4.177501, 3.029118], [3.077266, 2.162964, 4.31992], [1.067936, 0.46582, 14.011987], [4.110006, 3.677263, 12.721185], [2.487552, 1.55656, 11.829985], [2.494682, 4.737011, 10.724647], [0.833151, 2.620887, 9.698422], [2.47682, 0.504763, 8.672196], [2.48395, 3.685215, 7.566859], [0.861496, 1.564511, 6.675658], [3.903566, 4.775954, 5.384856], [3.546836, 8.30479, 15.076923], [4.936306, 6.290253, 16.367725], [4.966452, 9.39553, 17.258926], [3.320982, 7.350001, 18.364263], [1.659451, 5.233877, 19.390489], [4.95572, 8.343733, 1.03258], [3.31025, 6.298205, 2.137918], [3.340396, 9.403481, 3.029118], [4.729866, 7.388944, 4.31992], [2.720536, 5.6918, 14.011987], [5.762606, 8.903243, 12.721185], [4.140152, 6.78254, 11.829985], [4.147282, 9.962991, 10.724647], [2.485751, 7.846867, 9.698422], [4.12942, 5.730743, 8.672196], [4.13655, 8.911195, 7.566859], [2.514096, 6.790491, 6.675658], [5.556166, 10.001934, 5.384856], [5.199436, 3.07881, 15.076923], [6.588906, 1.064273, 16.367725], [6.619052, 4.16955, 17.258926], [4.973582, 2.124021, 18.364263], [3.312051, 0.007897, 19.390489], [6.60832, 3.117753, 1.03258], [4.96285, 1.072225, 2.137918], [4.992996, 4.177501, 3.029118], [6.382466, 2.162964, 4.31992], [4.373136, 0.46582, 14.011987], [7.415206, 3.677263, 12.721185], [5.792752, 1.55656, 11.829985], [5.799882, 4.737011, 10.724647], [4.138351, 2.620887, 9.698422], [5.78202, 0.504763, 8.672196], [5.78915, 3.685215, 7.566859], [4.166696, 1.564511, 6.675658], [7.208766, 4.775954, 5.384856], [6.852036, 8.30479, 15.076923], [8.241506, 6.290253, 16.367725], [8.271652, 9.39553, 17.258926], [6.626182, 7.350001, 18.364263], [4.964651, 5.233877, 19.390489], [8.26092, 8.343733, 1.03258], [6.61545, 6.298205, 2.137918], [6.645596, 9.403481, 3.029118], [8.035066, 7.388944, 4.31992], [6.025736, 5.6918, 14.011987], [9.067806, 8.903243, 12.721185], [7.445352, 6.78254, 11.829985], [7.452482, 9.962991, 10.724647], [5.790951, 7.846867, 9.698422], [7.43462, 5.730743, 8.672196], [7.44175, 8.911195, 7.566859], [5.819296, 6.790491, 6.675658], [8.861366, 10.001934, 5.384856], [8.504636, 3.07881, 15.076923], [9.894106, 1.064273, 16.367725], [9.924252, 4.16955, 17.258926], [8.278782, 2.124021, 18.364263], [6.617251, 0.007897, 19.390489], [9.91352, 3.117753, 1.03258], [8.26805, 1.072225, 2.137918], [8.298196, 4.177501, 3.029118], [9.687666, 2.162964, 4.31992], [7.678336, 0.46582, 14.011987], [0.804806, 3.677263, 12.721185], [9.097952, 1.55656, 11.829985], [9.105082, 4.737011, 10.724647], [7.443551, 2.620887, 9.698422], [9.08722, 0.504763, 8.672196], [9.09435, 3.685215, 7.566859], [7.471896, 1.564511, 6.675658], [0.598366, 4.775954, 5.384856], [0.241636, 8.30479, 15.076923], [1.631106, 6.290253, 16.367725], [1.661252, 9.39553, 17.258926], [0.015782, 7.350001, 18.364263], [8.269851, 5.233877, 19.390489], [1.65052, 8.343733, 1.03258], [9.92065, 6.298205, 2.137918], [0.035196, 9.403481, 3.029118], [1.424666, 7.388944, 4.31992], [9.330936, 5.6918, 14.011987], [2.457406, 8.903243, 12.721185], [0.834952, 6.78254, 11.829985], [0.842082, 9.962991, 10.724647], [9.096151, 7.846867, 9.698422], [0.82422, 5.730743, 8.672196], [0.83135, 8.911195, 7.566859], [9.124496, 6.790491, 6.675658], [2.250966, 10.001934, 5.384856]]}}, {"cell": "Σ5(310) tilt boundary with one Sb", "site": "in place of one Ta, 0.3 Å from site 2, 11 neighbours at 2.78–3.29 Å and the next at 3.91", "energy_from_the_grain_eV": -0.559, "k_mesh": [3, 3, 2], "energy_eV": -1070521.9712126981, "stress_GPa": [[3.3625, -0.3411, 0.5091], [-0.3411, 1.5723, 0.0693], [0.5091, 0.0693, -0.512]], "total_site_moment_bohr_magnetons": 0.0, "start_made_by": "relaxation in the learned potential PET-OMat", "start_angstrom": {"symbols": ["Ta", "Ta", "Ta", "Ta", "Ta", "Ta", "Ta", "Ta", "Ta", "Ta", "Ta", "Ta", "Ta", "Ta", "Ta", "Ta", "Sb", "Ta", "Ta", "Ta", "Ta", "Ta", "Ta", "Ta", "Ta", "Ta", "Ta", "Ta", "Ta", "Ta", "Ta", "Ta", "Ta", "Ta", "Ta", "Ta", "Ta", "Ta", "Ta", "Ta", "Ta", "Ta", "Ta", "Ta", "Ta", "Ta", "Ta", "Ta", "Ta", "Ta", "Ta", "Ta", "Ta", "Ta", "Ta", "Ta", "Ta", "Ta", "Ta", "Ta", "Ta", "Ta", "Ta", "Ta", "Ta", "Ta", "Ta", "Ta", "Ta", "Ta", "Ta", "Ta", "Ta", "Ta", "Ta", "Ta", "Ta", "Ta", "Ta", "Ta", "Ta", "Ta", "Ta", "Ta", "Ta", "Ta", "Ta", "Ta", "Ta", "Ta", "Ta", "Ta", "Ta", "Ta", "Ta", "Ta", "Ta", "Ta", "Ta", "Ta", "Ta", "Ta", "Ta", "Ta", "Ta", "Ta", "Ta", "Ta"], "cell": [[9.9156, 0.0, 0.0], [0.0, 10.45196, 0.0], [0.0, 0.0, 19.384134]], "positions": [[1.911894, 3.069997, 15.080476], [3.299216, 1.062607, 16.382641], [3.330863, 4.168582, 17.270573], [1.691496, 2.128074, 18.367185], [9.949553, 0.008127, 19.386023], [3.345092, 3.123309, 1.058718], [1.682859, 1.092322, 2.152147], [1.735813, 4.139077, 3.095629], [3.417704, 2.12598, 4.179756], [1.061333, 0.466114, 14.021307], [4.082685, 3.66797, 12.722684], [2.451212, 1.552054, 11.824818], [2.455295, 4.718388, 10.714922], [0.792071, 2.613696, 9.716579], [2.493553, 0.459126, 8.757681], [2.413099, 3.711935, 7.526578], [0.732839, 1.463285, 6.768368], [3.820747, 4.854003, 5.365814], [3.55528, 8.300057, 15.086861], [4.950232, 6.286573, 16.378287], [4.986392, 9.390005, 17.26067], [3.341276, 7.34652, 18.371073], [1.686896, 5.234059, 19.395309], [4.991985, 8.335576, 1.027061], [3.334741, 6.280408, 2.158403], [3.372775, 9.437125, 2.987856], [4.637047, 7.496632, 4.362557], [2.718344, 5.682919, 14.022945], [5.737496, 8.890865, 12.749239], [4.112053, 6.76666, 11.832574], [4.128454, 9.942143, 10.763645], [2.457009, 7.846053, 9.711587], [4.105266, 5.733981, 8.668463], [4.132349, 8.904926, 7.567778], [2.476331, 6.823367, 6.708991], [5.50401, 10.120393, 5.36363], [5.191545, 3.085455, 15.081705], [6.599394, 1.065937, 16.367128], [6.636685, 4.165794, 17.260858], [4.998819, 2.128167, 18.361572], [3.332316, 0.008024, 19.381412], [6.641731, 3.12541, 1.021941], [5.050176, 1.057733, 2.101865], [5.051525, 4.178585, 3.07237], [6.589974, 2.127144, 4.233351], [4.337133, 0.479895, 14.014077], [7.391133, 3.67055, 12.733687], [5.762471, 1.555078, 11.84724], [5.763584, 4.726929, 10.728765], [4.09277, 2.626708, 9.69228], [5.744364, 0.510379, 8.690151], [5.73571, 3.696462, 7.555723], [4.106641, 1.579913, 6.715045], [7.304012, 4.740294, 5.427471], [6.866963, 8.293155, 15.087107], [8.257449, 6.283326, 16.381812], [8.288323, 9.393911, 17.260115], [6.645947, 7.347496, 18.370864], [4.985931, 5.237295, 19.400327], [8.284333, 8.332542, 1.035244], [6.618772, 6.309574, 2.152978], [6.689692, 9.370706, 3.060456], [8.15831, 7.345708, 4.290716], [6.009489, 5.691561, 14.016808], [9.04609, 8.882075, 12.753034], [7.422048, 6.768141, 11.837807], [7.39733, 9.937327, 10.777847], [5.756128, 7.833432, 9.70486], [7.37518, 5.741053, 8.682893], [7.392039, 8.935457, 7.566171], [5.80983, 6.784013, 6.644976], [8.788817, 10.017714, 5.319891], [8.509713, 3.075759, 15.080729], [9.908008, 1.064425, 16.372223], [9.948108, 4.164364, 17.260513], [8.304856, 2.127174, 18.354651], [6.647863, 0.001634, 19.376147], [9.969345, 3.122804, 1.040934], [8.32444, 1.061359, 2.112533], [8.308455, 4.201128, 3.000795], [9.777305, 2.247632, 4.237434], [7.674556, 0.465621, 14.022668], [0.780888, 3.671972, 12.738395], [9.070324, 1.549135, 11.837974], [9.076892, 4.720708, 10.727834], [7.392339, 2.627347, 9.71937], [8.979258, 0.463323, 8.792141], [9.049543, 3.737158, 7.595859], [7.447009, 1.578375, 6.712151], [0.437026, 4.986358, 5.313784], [0.248491, 8.297895, 15.089693], [1.649133, 6.286925, 16.377433], [1.678796, 9.392019, 17.263414], [0.037077, 7.347213, 18.369661], [8.298107, 5.231028, 19.384675], [1.669732, 8.338387, 1.023524], [9.970083, 6.28693, 2.139856], [0.059798, 9.42111, 3.018701], [1.462685, 7.456011, 4.324214], [9.316286, 5.690555, 14.019831], [2.433257, 8.882206, 12.749583], [0.812691, 6.766158, 11.840838], [0.816134, 9.941578, 10.761392], [9.064887, 7.853601, 9.711574], [0.796023, 5.728845, 8.685771], [0.805505, 8.953043, 7.584949], [9.087596, 6.858226, 6.738968], [2.348784, 9.977292, 5.385911]]}, "relaxed_by_dft_angstrom": {"symbols": ["Ta", "Ta", "Ta", "Ta", "Ta", "Ta", "Ta", "Ta", "Ta", "Ta", "Ta", "Ta", "Ta", "Ta", "Ta", "Ta", "Sb", "Ta", "Ta", "Ta", "Ta", "Ta", "Ta", "Ta", "Ta", "Ta", "Ta", "Ta", "Ta", "Ta", "Ta", "Ta", "Ta", "Ta", "Ta", "Ta", "Ta", "Ta", "Ta", "Ta", "Ta", "Ta", "Ta", "Ta", "Ta", "Ta", "Ta", "Ta", "Ta", "Ta", "Ta", "Ta", "Ta", "Ta", "Ta", "Ta", "Ta", "Ta", "Ta", "Ta", "Ta", "Ta", "Ta", "Ta", "Ta", "Ta", "Ta", "Ta", "Ta", "Ta", "Ta", "Ta", "Ta", "Ta", "Ta", "Ta", "Ta", "Ta", "Ta", "Ta", "Ta", "Ta", "Ta", "Ta", "Ta", "Ta", "Ta", "Ta", "Ta", "Ta", "Ta", "Ta", "Ta", "Ta", "Ta", "Ta", "Ta", "Ta", "Ta", "Ta", "Ta", "Ta", "Ta", "Ta", "Ta", "Ta", "Ta", "Ta"], "cell": [[9.9156, 0.0, 0.0], [0.0, 10.45196, 0.0], [0.0, 0.0, 19.384134]], "positions": [[2.031976, 3.020613, 15.086476], [3.373151, 1.073175, 16.436407], [3.359201, 4.2306, 17.291256], [1.741637, 2.17357, 18.386282], [10.004857, 0.056828, 19.403134], [3.407491, 3.162721, 1.091432], [1.729337, 1.136707, 2.162684], [1.803128, 4.182359, 3.125788], [3.536377, 2.125273, 4.147977], [1.012245, 0.494222, 13.986459], [4.061335, 3.605401, 12.702136], [2.367259, 1.556272, 11.793572], [2.396953, 4.680468, 10.720311], [0.735125, 2.568664, 9.706944], [2.434193, 0.400725, 8.758038], [2.320533, 3.68392, 7.494822], [0.703809, 1.391459, 6.7707], [3.703192, 4.875132, 5.357544], [3.52716, 8.307848, 15.083981], [4.989644, 6.318597, 16.370937], [5.061273, 9.400812, 17.228584], [3.3872, 7.393389, 18.348393], [1.751211, 5.265998, 19.390761], [5.054351, 8.382056, 1.029573], [3.41109, 6.301146, 2.132193], [3.43047, 9.515163, 2.987048], [4.602305, 7.514629, 4.339249], [2.814907, 5.622397, 14.032138], [5.664159, 8.882122, 12.825287], [4.071173, 6.751573, 11.816669], [4.09842, 9.901113, 10.792477], [2.404491, 7.79001, 9.713765], [4.058379, 5.687783, 8.645269], [4.104149, 8.853981, 7.588162], [2.409311, 6.836648, 6.729578], [5.45334, 10.121782, 5.392296], [5.115207, 3.151894, 15.125074], [6.61665, 1.108839, 16.338264], [6.666111, 4.203883, 17.271197], [5.070078, 2.175209, 18.363602], [3.395416, 0.044531, 19.377255], [6.692209, 3.160818, 1.045175], [5.124859, 1.083732, 2.082052], [5.148655, 4.244736, 3.143404], [6.730439, 2.075945, 4.162721], [4.138431, 0.540399, 13.961713], [7.336905, 3.635351, 12.720111], [5.73021, 1.510163, 11.853913], [5.712885, 4.679395, 10.703145], [4.031195, 2.587193, 9.682667], [5.678056, 0.46738, 8.687452], [5.647909, 3.651633, 7.501766], [3.987138, 1.547837, 6.724647], [7.340831, 4.656226, 5.435546], [7.00015, 8.235909, 15.085068], [8.330417, 6.283369, 16.439596], [8.309836, 9.455694, 17.289536], [6.691828, 7.392329, 18.377384], [5.045334, 5.288113, 19.408419], [8.335043, 8.379037, 1.065508], [6.657303, 6.360628, 2.158621], [6.737491, 9.409807, 3.116958], [8.298961, 7.328608, 4.236453], [5.999111, 5.698236, 13.989909], [9.038948, 8.821109, 12.724641], [7.331527, 6.769029, 11.797373], [7.332054, 9.902677, 10.789294], [5.706057, 7.796579, 9.704964], [7.29774, 5.686595, 8.664746], [7.318313, 8.896995, 7.563762], [5.773501, 6.725301, 6.610085], [8.697025, 10.026993, 5.31336], [8.485185, 3.09107, 15.07976], [9.944053, 1.096885, 16.382224], [10.025241, 4.176627, 17.239552], [8.349137, 2.175883, 18.354206], [6.708265, 0.04124, 19.380671], [10.042391, 3.165389, 1.062429], [8.409598, 1.072832, 2.121917], [8.371356, 4.278844, 2.991383], [9.758226, 2.303062, 4.286406], [7.776723, 0.396639, 14.035921], [0.70523, 3.668054, 12.823585], [9.026134, 1.537269, 11.825477], [9.038647, 4.681897, 10.739687], [7.342253, 2.57584, 9.705785], [8.922204, 0.401769, 8.767678], [9.019935, 3.676199, 7.599493], [7.368096, 1.574587, 6.714086], [0.415088, 5.009136, 5.325219], [0.152913, 8.382702, 15.141625], [1.66262, 6.330333, 16.341836], [1.710962, 9.429649, 17.266176], [0.106278, 7.39517, 18.365544], [8.358878, 5.265011, 19.384631], [1.722024, 8.390471, 1.03317], [10.049752, 6.316746, 2.101378], [0.146497, 9.446501, 3.064567], [1.607119, 7.386193, 4.237281], [9.110931, 5.763708, 13.965253], [2.37407, 8.854713, 12.741934], [0.791153, 6.707913, 11.856521], [0.767588, 9.90481, 10.75047], [9.011868, 7.803295, 9.709675], [0.740171, 5.675811, 8.67897], [0.728233, 8.906586, 7.574114], [8.98012, 6.810068, 6.764531], [2.371312, 9.910916, 5.408632]]}}, {"cell": "Σ5(310) tilt boundary with one Sb", "site": "in place of one Ta, 0.4 Å from site 1, with like sites only 2.94 Å apart, 10 neighbours at 2.77–3.24 Å and the next at 3.68", "energy_from_the_grain_eV": -0.237, "k_mesh": [3, 3, 2], "energy_eV": -1070521.6459674567, "stress_GPa": [[3.4325, -0.3295, -0.1858], [-0.3295, 1.9432, 0.0153], [-0.1858, 0.0153, -0.707]], "total_site_moment_bohr_magnetons": 0.0, "start_made_by": "relaxation in the learned potential PET-OMat", "start_angstrom": {"symbols": ["Ta", "Ta", "Ta", "Ta", "Ta", "Ta", "Ta", "Ta", "Ta", "Ta", "Ta", "Ta", "Ta", "Ta", "Ta", "Ta", "Ta", "Ta", "Ta", "Ta", "Ta", "Ta", "Ta", "Ta", "Ta", "Ta", "Ta", "Ta", "Ta", "Ta", "Ta", "Ta", "Ta", "Ta", "Ta", "Ta", "Ta", "Ta", "Ta", "Ta", "Ta", "Ta", "Ta", "Ta", "Ta", "Ta", "Ta", "Ta", "Ta", "Ta", "Ta", "Ta", "Ta", "Ta", "Ta", "Ta", "Ta", "Ta", "Ta", "Ta", "Ta", "Ta", "Ta", "Ta", "Ta", "Ta", "Ta", "Ta", "Ta", "Ta", "Ta", "Ta", "Ta", "Ta", "Ta", "Ta", "Ta", "Ta", "Ta", "Ta", "Ta", "Ta", "Ta", "Ta", "Ta", "Ta", "Ta", "Ta", "Ta", "Ta", "Ta", "Ta", "Ta", "Ta", "Ta", "Ta", "Ta", "Ta", "Ta", "Sb", "Ta", "Ta", "Ta", "Ta", "Ta", "Ta", "Ta", "Ta"], "cell": [[9.9156, 0.0, 0.0], [0.0, 10.45196, 0.0], [0.0, 0.0, 19.384134]], "positions": [[2.04718, 2.951393, 15.036035], [3.308362, 1.061608, 16.410099], [3.32157, 4.193395, 17.260418], [1.662118, 2.135924, 18.374912], [9.912793, 0.020084, 19.406343], [3.301596, 3.130987, 1.043415], [1.64988, 1.086644, 2.146864], [1.684952, 4.188137, 3.033061], [3.07033, 2.177565, 4.334427], [1.125856, 0.361912, 14.046985], [4.149093, 3.631853, 12.690015], [2.489914, 1.533125, 11.847837], [2.484846, 4.713738, 10.740484], [0.836372, 2.609159, 9.726348], [2.480189, 0.502755, 8.684463], [2.487343, 3.675455, 7.571067], [0.870695, 1.557406, 6.680182], [3.907143, 4.781058, 5.391481], [3.508796, 8.299539, 15.109887], [4.958198, 6.315471, 16.402429], [4.936656, 9.426478, 17.309454], [3.296345, 7.349743, 18.374258], [1.656357, 5.240009, 19.392323], [4.946256, 8.354311, 1.049073], [3.300856, 6.308631, 2.14689], [3.328576, 9.418908, 3.025855], [4.697199, 7.422168, 4.332762], [2.92827, 5.589233, 14.066762], [5.779581, 8.879798, 12.71926], [4.141167, 6.771257, 11.793231], [4.155665, 9.960725, 10.722348], [2.504188, 7.845685, 9.675395], [4.133008, 5.71638, 8.653708], [4.147536, 8.903876, 7.554106], [2.514247, 6.782041, 6.675522], [5.556064, 10.017587, 5.390474], [5.212151, 3.126765, 15.076582], [6.589691, 1.094427, 16.389546], [6.643757, 4.204271, 17.276251], [4.981925, 2.158061, 18.393568], [3.299495, 0.022757, 19.408522], [6.608053, 3.134143, 1.049082], [4.959598, 1.087624, 2.155272], [4.989601, 4.191997, 3.037318], [6.374253, 2.183634, 4.335258], [4.387273, 0.444925, 14.040523], [7.371367, 3.650062, 12.687492], [5.801947, 1.522487, 11.820036], [5.797788, 4.721904, 10.682354], [4.138697, 2.610098, 9.694116], [5.794572, 0.502458, 8.670555], [5.798626, 3.676509, 7.557], [4.170427, 1.564863, 6.681412], [7.244971, 4.763874, 5.400602], [6.674747, 8.431254, 15.204176], [8.22176, 6.323923, 16.394725], [8.264976, 9.412636, 17.288176], [6.610479, 7.378611, 18.405377], [4.962334, 5.24881, 19.413339], [8.253744, 8.357467, 1.053041], [6.60675, 6.314883, 2.155219], [6.641846, 9.414384, 3.044055], [8.041432, 7.396079, 4.326029], [5.975922, 5.761832, 13.997444], [9.046919, 8.885173, 12.730054], [7.384957, 6.789334, 11.711709], [7.475082, 9.952341, 10.727699], [5.781348, 7.858381, 9.655872], [7.441225, 5.724203, 8.66161], [7.452543, 8.90877, 7.55506], [5.83195, 6.780434, 6.653673], [8.879504, 9.997784, 5.394819], [8.470855, 3.08005, 15.094664], [9.883243, 1.086006, 16.349014], [9.954569, 4.164427, 17.270011], [8.286474, 2.143426, 18.376295], [6.617901, 0.034174, 19.419688], [9.913844, 3.130182, 1.035978], [8.263855, 1.086109, 2.152872], [8.298459, 4.191796, 3.031112], [9.679855, 2.178025, 4.334705], [7.671163, 0.482854, 14.030413], [0.830362, 3.684701, 12.795109], [9.132782, 1.553398, 11.868663], [9.110459, 4.710245, 10.717244], [7.461395, 2.611298, 9.709498], [9.099719, 0.502028, 8.681971], [9.108053, 3.671807, 7.577232], [7.485984, 1.560179, 6.675979], [0.612707, 4.766483, 5.398173], [0.174176, 8.365005, 15.154501], [1.670013, 6.274793, 16.35522], [1.6309, 9.405805, 17.261637], [0.001661, 7.341613, 18.350314], [8.268086, 5.253527, 19.40307], [1.635507, 8.347902, 1.032446], [9.915458, 6.309092, 2.141761], [0.032352, 9.411893, 3.031594], [1.419026, 7.395799, 4.327135], [9.145887, 5.754644, 13.853032], [2.479695, 8.866677, 12.7066], [0.899322, 6.782018, 11.780067], [0.845708, 9.939278, 10.741796], [9.116945, 7.844175, 9.680866], [0.82932, 5.721591, 8.688359], [0.83832, 8.908831, 7.564755], [9.135866, 6.783078, 6.674312], [2.268191, 9.997023, 5.393773]]}, "relaxed_by_dft_angstrom": {"symbols": ["Ta", "Ta", "Ta", "Ta", "Ta", "Ta", "Ta", "Ta", "Ta", "Ta", "Ta", "Ta", "Ta", "Ta", "Ta", "Ta", "Ta", "Ta", "Ta", "Ta", "Ta", "Ta", "Ta", "Ta", "Ta", "Ta", "Ta", "Ta", "Ta", "Ta", "Ta", "Ta", "Ta", "Ta", "Ta", "Ta", "Ta", "Ta", "Ta", "Ta", "Ta", "Ta", "Ta", "Ta", "Ta", "Ta", "Ta", "Ta", "Ta", "Ta", "Ta", "Ta", "Ta", "Ta", "Ta", "Ta", "Ta", "Ta", "Ta", "Ta", "Ta", "Ta", "Ta", "Ta", "Ta", "Ta", "Ta", "Ta", "Ta", "Ta", "Ta", "Ta", "Ta", "Ta", "Ta", "Ta", "Ta", "Ta", "Ta", "Ta", "Ta", "Ta", "Ta", "Ta", "Ta", "Ta", "Ta", "Ta", "Ta", "Ta", "Ta", "Ta", "Ta", "Ta", "Ta", "Ta", "Ta", "Ta", "Ta", "Sb", "Ta", "Ta", "Ta", "Ta", "Ta", "Ta", "Ta", "Ta"], "cell": [[9.9156, 0.0, 0.0], [0.0, 10.45196, 0.0], [0.0, 0.0, 19.384134]], "positions": [[2.107524, 2.958967, 15.07316], [3.355824, 1.028894, 16.423711], [3.380341, 4.167943, 17.298747], [1.678599, 2.125727, 18.349385], [9.945409, 0.011378, 19.388295], [3.331581, 3.112026, 1.073891], [1.650552, 1.089712, 2.166697], [1.719085, 4.169462, 3.072006], [3.183436, 2.131035, 4.30782], [1.264604, 0.319829, 14.053964], [4.096787, 3.65573, 12.724198], [2.446481, 1.566844, 11.832112], [2.435619, 4.724158, 10.771042], [0.79677, 2.617984, 9.743833], [2.422392, 0.504588, 8.679995], [2.436519, 3.678134, 7.577753], [0.87558, 1.541477, 6.635697], [3.808527, 4.830907, 5.370745], [3.525702, 8.33696, 15.116203], [4.963859, 6.303026, 16.383528], [4.999099, 9.411318, 17.313127], [3.358869, 7.363087, 18.391301], [1.699782, 5.225379, 19.404429], [5.000917, 8.344877, 1.049189], [3.353818, 6.273784, 2.142802], [3.342079, 9.445846, 2.995988], [4.616681, 7.455531, 4.328941], [2.76439, 5.659477, 14.021199], [5.729952, 8.894165, 12.715321], [4.112045, 6.763858, 11.795624], [4.116788, 9.968769, 10.716322], [2.46622, 7.854966, 9.674683], [4.105319, 5.712972, 8.643704], [4.145446, 8.886372, 7.572081], [2.46436, 6.805544, 6.710893], [5.498847, 10.028514, 5.395372], [5.234812, 3.132156, 15.096144], [6.626491, 1.08325, 16.421111], [6.650055, 4.218124, 17.314969], [5.012966, 2.144469, 18.403071], [3.326547, 0.018101, 19.408026], [6.63686, 3.12201, 1.054685], [5.014712, 1.067479, 2.136547], [5.039744, 4.171132, 3.084665], [6.492401, 2.103746, 4.28202], [4.345393, 0.498733, 13.999836], [7.326387, 3.615309, 12.667922], [5.729442, 1.549936, 11.773878], [5.742382, 4.735068, 10.682486], [4.08579, 2.633383, 9.68523], [5.766254, 0.500769, 8.687569], [5.753445, 3.697267, 7.540276], [4.130696, 1.567957, 6.714012], [7.330033, 4.707569, 5.417642], [6.703399, 8.414811, 15.170009], [8.277855, 6.293937, 16.388535], [8.333785, 9.384631, 17.242159], [6.66988, 7.363809, 18.385288], [5.007159, 5.245796, 19.428965], [8.297407, 8.349529, 1.062442], [6.624608, 6.314075, 2.1691], [6.680841, 9.407055, 3.07114], [8.134424, 7.360777, 4.303064], [5.953185, 5.755786, 13.944655], [8.989933, 8.926716, 12.82995], [7.322349, 6.83769, 11.687826], [7.464715, 9.962411, 10.759936], [5.742096, 7.865569, 9.650951], [7.397314, 5.72023, 8.64917], [7.418086, 8.911558, 7.556464], [5.832394, 6.765869, 6.60778], [8.780653, 10.051489, 5.368281], [8.359833, 3.176458, 15.14257], [9.88369, 1.102006, 16.261523], [9.989556, 4.158998, 17.26479], [8.339261, 2.131065, 18.342091], [6.670294, 0.013411, 19.398296], [9.955395, 3.119689, 1.029398], [8.318639, 1.050412, 2.121307], [8.314532, 4.210349, 3.000033], [9.581204, 2.212546, 4.338141], [7.476231, 0.605923, 13.964596], [0.76771, 3.675502, 12.862127], [9.113635, 1.554007, 11.910194], [9.083335, 4.724556, 10.742777], [7.429686, 2.623715, 9.706462], [9.080102, 0.511771, 8.683529], [9.107559, 3.650485, 7.592727], [7.43836, 1.580507, 6.710261], [0.550682, 4.785788, 5.400428], [0.430735, 8.213933, 15.084116], [1.76992, 6.254635, 16.457935], [1.64959, 9.419273, 17.264562], [0.045901, 7.339897, 18.36545], [8.304711, 5.248248, 19.401883], [1.657504, 8.347854, 1.043617], [9.972137, 6.291745, 2.131695], [0.078948, 9.394451, 3.071222], [1.533682, 7.327319, 4.285718], [9.013744, 5.822012, 13.764154], [2.471625, 8.825195, 12.687214], [0.818221, 6.82702, 11.777176], [0.796253, 9.949106, 10.764532], [9.065751, 7.86506, 9.682663], [0.788193, 5.721155, 8.711677], [0.78636, 8.930994, 7.55696], [9.098106, 6.784307, 6.704727], [2.363639, 9.9343, 5.419486]]}}, {"cell": "Σ5(310) tilt boundary with one Sb", "site": "in place of one Ta, 0.1 Å from site 3, 13 neighbours at 2.85–3.45 Å and the next at 3.98", "energy_from_the_grain_eV": -0.109, "k_mesh": [3, 3, 2], "energy_eV": -1070521.516189283, "stress_GPa": [[3.8237, -0.5183, 0.1038], [-0.5183, 1.9676, -0.1064], [0.1038, -0.1064, -0.7904]], "total_site_moment_bohr_magnetons": 0.0, "start_made_by": "relaxation in the learned potential PET-OMat", "start_angstrom": {"symbols": ["Ta", "Ta", "Ta", "Ta", "Ta", "Ta", "Ta", "Ta", "Ta", "Ta", "Ta", "Ta", "Ta", "Ta", "Ta", "Ta", "Ta", "Ta", "Ta", "Ta", "Ta", "Ta", "Ta", "Ta", "Ta", "Ta", "Ta", "Ta", "Ta", "Ta", "Ta", "Ta", "Ta", "Ta", "Ta", "Ta", "Ta", "Ta", "Ta", "Ta", "Ta", "Ta", "Ta", "Ta", "Ta", "Ta", "Ta", "Ta", "Ta", "Ta", "Ta", "Ta", "Ta", "Ta", "Ta", "Ta", "Ta", "Ta", "Ta", "Ta", "Ta", "Ta", "Ta", "Ta", "Ta", "Sb", "Ta", "Ta", "Ta", "Ta", "Ta", "Ta", "Ta", "Ta", "Ta", "Ta", "Ta", "Ta", "Ta", "Ta", "Ta", "Ta", "Ta", "Ta", "Ta", "Ta", "Ta", "Ta", "Ta", "Ta", "Ta", "Ta", "Ta", "Ta", "Ta", "Ta", "Ta", "Ta", "Ta", "Ta", "Ta", "Ta", "Ta", "Ta", "Ta", "Ta", "Ta", "Ta"], "cell": [[9.9156, 0.0, 0.0], [0.0, 10.45196, 0.0], [0.0, 0.0, 19.384134]], "positions": [[1.81554, 3.132872, 15.109244], [3.267822, 1.113307, 16.355401], [3.303268, 4.189886, 17.266531], [1.657429, 2.154335, 18.364377], [9.909951, 0.031758, 19.399345], [3.288629, 3.140273, 1.035149], [1.648932, 1.09625, 2.142572], [1.683192, 4.197037, 3.028722], [3.070116, 2.178571, 4.32893], [1.072426, 0.468267, 14.030668], [4.111047, 3.659346, 12.736457], [2.514481, 1.516428, 11.845099], [2.520691, 4.721147, 10.722167], [0.870954, 2.573151, 9.687548], [2.493902, 0.483804, 8.676731], [2.502069, 3.665874, 7.560361], [0.870471, 1.557392, 6.672415], [3.958404, 4.747345, 5.40417], [3.537425, 8.334586, 15.098004], [4.907982, 6.3257, 16.409514], [4.918057, 9.448155, 17.302617], [3.296161, 7.374486, 18.389869], [1.640961, 5.258069, 19.402308], [4.94172, 8.364764, 1.048055], [3.292289, 6.325861, 2.149591], [3.333293, 9.4159, 3.035303], [4.732148, 7.396513, 4.332187], [2.735497, 5.711535, 14.022139], [5.780973, 8.851087, 12.735046], [4.159049, 6.753208, 11.823674], [4.16833, 9.928785, 10.742606], [2.500104, 7.821834, 9.707927], [4.141074, 5.711568, 8.665684], [4.13877, 8.895911, 7.555258], [2.530461, 6.763533, 6.650638], [5.578294, 9.998854, 5.39303], [5.237878, 3.078458, 15.070552], [6.582316, 1.082708, 16.397265], [6.612198, 4.204891, 17.256042], [4.955776, 2.157356, 18.374976], [3.294077, 0.036149, 19.406655], [6.599351, 3.141741, 1.035125], [4.950894, 1.094807, 2.148059], [4.983977, 4.199896, 3.019859], [6.358261, 2.192796, 4.335447], [4.433233, 0.416907, 14.048008], [7.429332, 3.700155, 12.721791], [5.811065, 1.543265, 11.845375], [5.77123, 4.653314, 10.690759], [4.140869, 2.576946, 9.703915], [5.797051, 0.480238, 8.676392], [5.815974, 3.67043, 7.581824], [4.185773, 1.557535, 6.675272], [7.213655, 4.773013, 5.385811], [6.681032, 8.422575, 15.209781], [8.211316, 6.339417, 16.333207], [8.264643, 9.421789, 17.281856], [6.618551, 7.378469, 18.373782], [4.951257, 5.254715, 19.402654], [8.248063, 8.364104, 1.039191], [6.606161, 6.319607, 2.141561], [6.637915, 9.422406, 3.030127], [8.02627, 7.408413, 4.325333], [5.98304, 5.666638, 14.088285], [9.077021, 8.931446, 12.740206], [7.529859, 6.693851, 11.791497], [7.46824, 9.952231, 10.714448], [5.772627, 7.845332, 9.651616], [7.453793, 5.722138, 8.671118], [7.456973, 8.900618, 7.563467], [5.835007, 6.779205, 6.684725], [8.881564, 9.997967, 5.389724], [8.504622, 3.057424, 15.068942], [9.890264, 1.082172, 16.381547], [9.894433, 4.215176, 17.25582], [8.26893, 2.155427, 18.378209], [6.605611, 0.040124, 19.416356], [9.902171, 3.142297, 1.035584], [8.254435, 1.099541, 2.146952], [8.292424, 4.19627, 3.027425], [9.678975, 2.185171, 4.328692], [7.663328, 0.464578, 14.029597], [0.822399, 3.644732, 12.697418], [9.092415, 1.534983, 11.830075], [9.179439, 4.647155, 10.664993], [7.454098, 2.593944, 9.693255], [9.09971, 0.483192, 8.671867], [9.107383, 3.675245, 7.571069], [7.485355, 1.554956, 6.6684], [0.612325, 4.772693, 5.389479], [0.222476, 8.303207, 15.091379], [1.629594, 6.309355, 16.378497], [1.646891, 9.426455, 17.264476], [-0.010892, 7.371694, 18.363093], [8.257292, 5.257047, 19.397024], [1.635641, 8.365858, 1.040165], [9.909052, 6.319269, 2.141514], [0.028135, 9.429163, 3.023705], [1.38572, 7.422499, 4.333815], [9.47264, 5.59665, 14.101056], [2.454048, 8.863045, 12.724802], [0.83742, 6.770901, 11.82368], [0.853653, 9.938785, 10.736721], [9.169892, 7.85728, 9.625336], [0.85439, 5.712786, 8.656662], [0.857181, 8.894286, 7.542298], [9.125753, 6.773142, 6.673683], [2.273641, 10.005699, 5.397018]]}, "relaxed_by_dft_angstrom": {"symbols": ["Ta", "Ta", "Ta", "Ta", "Ta", "Ta", "Ta", "Ta", "Ta", "Ta", "Ta", "Ta", "Ta", "Ta", "Ta", "Ta", "Ta", "Ta", "Ta", "Ta", "Ta", "Ta", "Ta", "Ta", "Ta", "Ta", "Ta", "Ta", "Ta", "Ta", "Ta", "Ta", "Ta", "Ta", "Ta", "Ta", "Ta", "Ta", "Ta", "Ta", "Ta", "Ta", "Ta", "Ta", "Ta", "Ta", "Ta", "Ta", "Ta", "Ta", "Ta", "Ta", "Ta", "Ta", "Ta", "Ta", "Ta", "Ta", "Ta", "Ta", "Ta", "Ta", "Ta", "Ta", "Ta", "Sb", "Ta", "Ta", "Ta", "Ta", "Ta", "Ta", "Ta", "Ta", "Ta", "Ta", "Ta", "Ta", "Ta", "Ta", "Ta", "Ta", "Ta", "Ta", "Ta", "Ta", "Ta", "Ta", "Ta", "Ta", "Ta", "Ta", "Ta", "Ta", "Ta", "Ta", "Ta", "Ta", "Ta", "Ta", "Ta", "Ta", "Ta", "Ta", "Ta", "Ta", "Ta", "Ta"], "cell": [[9.9156, 0.0, 0.0], [0.0, 10.45196, 0.0], [0.0, 0.0, 19.384134]], "positions": [[1.746925, 3.166951, 15.125815], [3.233548, 1.095965, 16.311744], [3.314695, 4.158981, 17.257317], [1.667912, 2.137443, 18.351405], [9.912026, 0.011543, 19.396961], [3.296011, 3.121845, 1.023611], [1.682305, 1.048379, 2.125021], [1.673708, 4.195653, 2.991043], [2.999889, 2.199248, 4.323682], [1.018045, 0.489843, 14.017545], [4.109381, 3.698325, 12.764076], [2.538121, 1.527, 11.869702], [2.528807, 4.742407, 10.729875], [0.87918, 2.588588, 9.686457], [2.504055, 0.506568, 8.678411], [2.530601, 3.668238, 7.579129], [0.844863, 1.597233, 6.709146], [3.993048, 4.722522, 5.42897], [3.537934, 8.338589, 15.129553], [4.907076, 6.291034, 16.422137], [4.890242, 9.448316, 17.335043], [3.295738, 7.353786, 18.403996], [1.635631, 5.244039, 19.407544], [4.923826, 8.336941, 1.062614], [3.293971, 6.315031, 2.159107], [3.363168, 9.383481, 3.100352], [4.868225, 7.309532, 4.286585], [2.64222, 5.777364, 13.974685], [5.805686, 8.862179, 12.712239], [4.14133, 6.785753, 11.819124], [4.166398, 9.954462, 10.741346], [2.493414, 7.848973, 9.701452], [4.13029, 5.729671, 8.669481], [4.103801, 8.936536, 7.530985], [2.539525, 6.768508, 6.643883], [5.695538, 9.947668, 5.41448], [5.327383, 3.034172, 15.048635], [6.588747, 1.037464, 16.407487], [6.626491, 4.184294, 17.257457], [4.948897, 2.138157, 18.36684], [3.295178, 0.017144, 19.411964], [6.608164, 3.120897, 1.051451], [4.926635, 1.085261, 2.16402], [4.971684, 4.197804, 3.020557], [6.338531, 2.20166, 4.342496], [4.486251, 0.40604, 14.033241], [7.428873, 3.703018, 12.731025], [5.79133, 1.586562, 11.831094], [5.762255, 4.673028, 10.699364], [4.137421, 2.597532, 9.702847], [5.788272, 0.503295, 8.657969], [5.80993, 3.668001, 7.588066], [4.209541, 1.549492, 6.632527], [7.089828, 4.842295, 5.362317], [6.596351, 8.446189, 15.234614], [8.197715, 6.336769, 16.313389], [8.271591, 9.390723, 17.270078], [6.625137, 7.359608, 18.360475], [4.958762, 5.231655, 19.395863], [8.253315, 8.347754, 1.026802], [6.641622, 6.272188, 2.118843], [6.620346, 9.416628, 2.98913], [7.953245, 7.432807, 4.324066], [5.978664, 5.679913, 14.084331], [9.052749, 8.936951, 12.766739], [7.525196, 6.696433, 11.787653], [7.477873, 9.980316, 10.720821], [5.766199, 7.869199, 9.650872], [7.458161, 5.741356, 8.669902], [7.483512, 8.897977, 7.590703], [5.818827, 6.825829, 6.71606], [8.9165, 9.977234, 5.420791], [8.519454, 3.064412, 15.072374], [9.884588, 1.072331, 16.398764], [9.871406, 4.207817, 17.282435], [8.265592, 2.132098, 18.390401], [6.598151, 0.02605, 19.418513], [9.887546, 3.120001, 1.047677], [8.2521, 1.090814, 2.156567], [8.323909, 4.164336, 3.081217], [9.807613, 2.106879, 4.287946], [7.597748, 0.505585, 13.983664], [0.832398, 3.648135, 12.674391], [9.081356, 1.554133, 11.820171], [9.179993, 4.66937, 10.657183], [7.454388, 2.62221, 9.685276], [9.093263, 0.500774, 8.678505], [9.081696, 3.714984, 7.545447], [7.493051, 1.569906, 6.665815], [0.713974, 4.731918, 5.404137], [0.321421, 8.278115, 15.072367], [1.648165, 6.264755, 16.398939], [1.65271, 9.41247, 17.278254], [-0.012637, 7.35578, 18.361034], [8.259357, 5.240179, 19.396822], [1.642663, 8.344596, 1.062232], [9.886335, 6.308886, 2.155326], [0.011277, 9.426633, 3.02506], [1.358169, 7.431226, 4.341608], [9.540375, 5.598132, 14.090194], [2.464239, 8.892251, 12.73954], [0.822882, 6.806247, 11.818714], [0.850617, 9.964449, 10.748755], [9.16563, 7.869469, 9.629228], [0.84741, 5.725193, 8.637339], [0.863639, 8.893626, 7.556456], [9.142913, 6.772034, 6.629304], [2.137299, 10.071085, 5.378987]]}}, {"cell": "clean Σ5(210) tilt boundary", "k_mesh": [3, 5, 2], "energy_eV": -835308.8032134116, "stress_GPa": [[0.7953, 0.0157, -0.1755], [0.0157, 1.0416, 0.3076], [-0.1755, 0.3076, 0.9779]], "total_site_moment_bohr_magnetons": 0.0, "start_made_by": "relaxation in the learned potential PET-OMat", "start_angstrom": {"symbols": ["Ta", "Ta", "Ta", "Ta", "Ta", "Ta", "Ta", "Ta", "Ta", "Ta", "Ta", "Ta", "Ta", "Ta", "Ta", "Ta", "Ta", "Ta", "Ta", "Ta", "Ta", "Ta", "Ta", "Ta", "Ta", "Ta", "Ta", "Ta", "Ta", "Ta", "Ta", "Ta", "Ta", "Ta", "Ta", "Ta", "Ta", "Ta", "Ta", "Ta", "Ta", "Ta", "Ta", "Ta", "Ta", "Ta", "Ta", "Ta", "Ta", "Ta", "Ta", "Ta", "Ta", "Ta", "Ta", "Ta", "Ta", "Ta", "Ta", "Ta", "Ta", "Ta", "Ta", "Ta", "Ta", "Ta", "Ta", "Ta", "Ta", "Ta", "Ta", "Ta", "Ta", "Ta", "Ta", "Ta", "Ta", "Ta", "Ta", "Ta", "Ta", "Ta", "Ta", "Ta"], "cell": [[9.9156, 0.0, 0.0], [0.0, 7.390652, -0.0], [-0.110173, -1.354953, 21.16825]], "positions": [[2.331821, 5.720113, 16.46456], [0.707757, 3.437848, 17.27122], [2.367544, 1.198331, 17.72173], [0.707716, -0.966713, 18.577754], [2.358245, 4.180233, 19.387665], [0.709623, 1.94522, 20.054784], [2.362654, -0.242961, 20.779695], [0.817582, 6.259807, 0.418793], [2.470614, 4.071626, 1.143704], [0.821991, 1.836613, 1.810823], [2.47252, 6.983559, 2.620734], [0.812692, 4.818515, 3.476759], [2.47248, 2.578999, 3.927269], [0.848415, 0.296733, 4.733928], [2.388651, 2.924441, 15.149951], [0.732901, 0.554519, 15.19056], [2.448808, 5.698879, 13.828199], [0.764346, 3.420771, 13.027837], [2.407358, 1.151519, 12.613244], [0.765947, 6.351472, 11.695096], [2.420421, 4.150055, 10.894097], [0.759815, 1.866792, 10.304392], [2.41429, -0.334626, 9.503392], [0.772878, 4.865328, 8.585244], [2.41589, 2.596075, 8.170651], [0.731429, 0.317967, 7.370289], [2.447335, 5.462327, 6.007928], [0.791585, 3.092405, 6.048538], [5.637021, 5.720113, 16.46456], [4.012957, 3.437848, 17.27122], [5.672744, 1.198331, 17.72173], [4.012916, -0.966713, 18.577754], [5.663445, 4.180233, 19.387665], [4.014823, 1.94522, 20.054784], [5.667854, -0.242961, 20.779695], [4.122782, 6.259807, 0.418793], [5.775814, 4.071626, 1.143704], [4.127191, 1.836613, 1.810823], [5.77772, 6.983559, 2.620734], [4.117892, 4.818515, 3.476759], [5.77768, 2.578999, 3.927269], [4.153615, 0.296733, 4.733928], [5.693851, 2.924441, 15.149951], [4.038101, 0.554519, 15.19056], [5.754008, 5.698879, 13.828199], [4.069546, 3.420771, 13.027837], [5.712558, 1.151519, 12.613244], [4.071147, 6.351472, 11.695096], [5.725621, 4.150055, 10.894097], [4.065015, 1.866792, 10.304392], [5.71949, -0.334626, 9.503392], [4.078078, 4.865328, 8.585244], [5.72109, 2.596075, 8.170651], [4.036629, 0.317967, 7.370289], [5.752535, 5.462327, 6.007928], [4.096785, 3.092405, 6.048538], [8.942221, 5.720113, 16.46456], [7.318157, 3.437848, 17.27122], [8.977944, 1.198331, 17.72173], [7.318116, -0.966713, 18.577754], [8.968645, 4.180233, 19.387665], [7.320023, 1.94522, 20.054784], [8.973054, -0.242961, 20.779695], [7.427982, 6.259807, 0.418793], [9.081014, 4.071626, 1.143704], [7.432391, 1.836613, 1.810823], [9.08292, 6.983559, 2.620734], [7.423092, 4.818515, 3.476759], [9.08288, 2.578999, 3.927269], [7.458815, 0.296733, 4.733928], [8.999051, 2.924441, 15.149951], [7.343301, 0.554519, 15.19056], [9.059208, 5.698879, 13.828199], [7.374746, 3.420771, 13.027837], [9.017758, 1.151519, 12.613244], [7.376347, 6.351472, 11.695096], [9.030821, 4.150055, 10.894097], [7.370215, 1.866792, 10.304392], [9.02469, -0.334626, 9.503392], [7.383278, 4.865328, 8.585244], [9.02629, 2.596075, 8.170651], [7.341829, 0.317967, 7.370289], [9.057735, 5.462327, 6.007928], [7.401985, 3.092405, 6.048538]]}, "relaxed_by_dft_angstrom": {"symbols": ["Ta", "Ta", "Ta", "Ta", "Ta", "Ta", "Ta", "Ta", "Ta", "Ta", "Ta", "Ta", "Ta", "Ta", "Ta", "Ta", "Ta", "Ta", "Ta", "Ta", "Ta", "Ta", "Ta", "Ta", "Ta", "Ta", "Ta", "Ta", "Ta", "Ta", "Ta", "Ta", "Ta", "Ta", "Ta", "Ta", "Ta", "Ta", "Ta", "Ta", "Ta", "Ta", "Ta", "Ta", "Ta", "Ta", "Ta", "Ta", "Ta", "Ta", "Ta", "Ta", "Ta", "Ta", "Ta", "Ta", "Ta", "Ta", "Ta", "Ta", "Ta", "Ta", "Ta", "Ta", "Ta", "Ta", "Ta", "Ta", "Ta", "Ta", "Ta", "Ta", "Ta", "Ta", "Ta", "Ta", "Ta", "Ta", "Ta", "Ta", "Ta", "Ta", "Ta", "Ta"], "cell": [[9.9156, 0.0, 0.0], [0.0, 7.390652, 0.0], [-0.110173, -1.354953, 21.16825]], "positions": [[2.364726, 5.75536, 16.463257], [0.719216, 3.47511, 17.212908], [2.372584, 1.212873, 17.732911], [0.716067, -0.950375, 18.573926], [2.365039, 4.183487, 19.363281], [0.711628, 1.952813, 20.061091], [2.363083, -0.239271, 20.784407], [0.817154, 6.256117, 0.414081], [2.468608, 4.064034, 1.137398], [0.815198, 1.833359, 1.835207], [2.464169, 6.967221, 2.624562], [0.807653, 4.803973, 3.465577], [2.461021, 2.541736, 3.985581], [0.815511, 0.261486, 4.735232], [2.391079, 2.833322, 15.153283], [0.73687, 0.506057, 15.173899], [2.424393, 5.732761, 13.83112], [0.758031, 3.450797, 13.090516], [2.407962, 1.176406, 12.5863], [0.762352, 6.370511, 11.702015], [2.417459, 4.134384, 10.928939], [0.762777, 1.882463, 10.269549], [2.417885, -0.353665, 9.496474], [0.772275, 4.84044, 8.612188], [2.422205, 2.56605, 8.107973], [0.755844, 0.284086, 7.367368], [2.443366, 5.51079, 6.024589], [0.789157, 3.183525, 6.045205], [5.669926, 5.75536, 16.463257], [4.024416, 3.47511, 17.212908], [5.677784, 1.212873, 17.732911], [4.021267, -0.950375, 18.573926], [5.670239, 4.183487, 19.363281], [4.016828, 1.952813, 20.061091], [5.668283, -0.239271, 20.784407], [4.122354, 6.256117, 0.414081], [5.773808, 4.064034, 1.137398], [4.120398, 1.833359, 1.835207], [5.769369, 6.967221, 2.624562], [4.112853, 4.803973, 3.465577], [5.766221, 2.541736, 3.985581], [4.120711, 0.261486, 4.735232], [5.696279, 2.833322, 15.153283], [4.04207, 0.506057, 15.173899], [5.729593, 5.732761, 13.83112], [4.063231, 3.450797, 13.090516], [5.713162, 1.176406, 12.5863], [4.067552, 6.370511, 11.702015], [5.722659, 4.134384, 10.928939], [4.067977, 1.882463, 10.269549], [5.723085, -0.353665, 9.496474], [4.077475, 4.84044, 8.612188], [5.727405, 2.56605, 8.107973], [4.061044, 0.284086, 7.367368], [5.748566, 5.51079, 6.024589], [4.094357, 3.183525, 6.045205], [8.975126, 5.75536, 16.463257], [7.329616, 3.47511, 17.212908], [8.982984, 1.212873, 17.732911], [7.326467, -0.950375, 18.573926], [8.975439, 4.183487, 19.363281], [7.322028, 1.952813, 20.061091], [8.973483, -0.239271, 20.784407], [7.427554, 6.256117, 0.414081], [9.079008, 4.064034, 1.137398], [7.425598, 1.833359, 1.835207], [9.074569, 6.967221, 2.624562], [7.418053, 4.803973, 3.465577], [9.071421, 2.541736, 3.985581], [7.425911, 0.261486, 4.735232], [9.001479, 2.833322, 15.153283], [7.34727, 0.506057, 15.173899], [9.034793, 5.732761, 13.83112], [7.368431, 3.450797, 13.090516], [9.018362, 1.176406, 12.5863], [7.372752, 6.370511, 11.702015], [9.027859, 4.134384, 10.928939], [7.373177, 1.882463, 10.269549], [9.028285, -0.353665, 9.496474], [7.382675, 4.84044, 8.612188], [9.032605, 2.56605, 8.107973], [7.366244, 0.284086, 7.367368], [9.053766, 5.51079, 6.024589], [7.399557, 3.183525, 6.045205]]}}, {"cell": "Σ5(210) tilt boundary with one Sb", "site": "in place of one Ta, 0.1 Å from site 3, with like sites only 2.63 Å apart, 12 neighbours at 2.74–3.44 Å and the next at 4.29", "energy_from_the_grain_eV": -0.482, "k_mesh": [3, 5, 2], "energy_eV": -831864.5322046804, "stress_GPa": [[0.3324, -0.0024, -0.2098], [-0.0024, 0.7701, 0.142], [-0.2098, 0.142, 0.4184]], "total_site_moment_bohr_magnetons": 0.0, "start_made_by": "relaxation in the learned potential PET-OMat", "start_angstrom": {"symbols": ["Ta", "Ta", "Ta", "Ta", "Ta", "Ta", "Ta", "Ta", "Ta", "Ta", "Ta", "Ta", "Ta", "Ta", "Ta", "Ta", "Ta", "Ta", "Ta", "Ta", "Ta", "Ta", "Ta", "Ta", "Ta", "Ta", "Ta", "Ta", "Ta", "Ta", "Ta", "Ta", "Ta", "Ta", "Ta", "Ta", "Ta", "Ta", "Ta", "Ta", "Ta", "Ta", "Ta", "Ta", "Ta", "Ta", "Ta", "Ta", "Ta", "Ta", "Ta", "Ta", "Ta", "Ta", "Ta", "Ta", "Ta", "Ta", "Ta", "Ta", "Ta", "Ta", "Ta", "Ta", "Ta", "Ta", "Ta", "Ta", "Ta", "Sb", "Ta", "Ta", "Ta", "Ta", "Ta", "Ta", "Ta", "Ta", "Ta", "Ta", "Ta", "Ta", "Ta", "Ta"], "cell": [[9.9156, 0.0, 0.0], [0.0, 7.390652, 0.0], [-0.110173, -1.354953, 21.16825]], "positions": [[2.352334, 5.754259, 16.461139], [0.71468, 3.472899, 17.209001], [2.369172, 1.213095, 17.73224], [0.707533, -0.947323, 18.566312], [2.35753, 4.179784, 19.356093], [0.702275, 1.94992, 20.058506], [2.354883, -0.235751, 20.772484], [0.82624, 6.246462, 0.382514], [2.460599, 4.060076, 1.135881], [0.813303, 1.836984, 1.825062], [2.452447, 6.971293, 2.625976], [0.800278, 4.821244, 3.468646], [2.450454, 2.532825, 3.993504], [0.784253, 0.24828, 4.748446], [2.39623, 2.829412, 15.158322], [0.740882, 0.502015, 15.184886], [2.446643, 5.735192, 13.838466], [0.773777, 3.454418, 13.099615], [2.419875, 1.177752, 12.596931], [0.774212, 6.374646, 11.712473], [2.432399, 4.134073, 10.944143], [0.782658, 1.884991, 10.282709], [2.436282, -0.348177, 9.520481], [0.786481, 4.83618, 8.629209], [2.442028, 2.581492, 8.1008], [0.823626, 0.288252, 7.402037], [2.445067, 5.501203, 6.049109], [0.766248, 3.175879, 6.036779], [5.656917, 5.752867, 16.460862], [4.020705, 3.472593, 17.209455], [5.674717, 1.212306, 17.733885], [4.016432, -0.947411, 18.56654], [5.663825, 4.177795, 19.350294], [4.012689, 1.950226, 20.058112], [5.658749, -0.248703, 20.781105], [4.096506, 6.246778, 0.382218], [5.763788, 4.067736, 1.153621], [4.099489, 1.837351, 1.824482], [5.725626, 6.963062, 2.538077], [4.10766, 4.822278, 3.468015], [5.754145, 2.535598, 3.956039], [4.097414, 0.245404, 4.7436], [5.701945, 2.827522, 15.157964], [4.045431, 0.502206, 15.184614], [5.751461, 5.733302, 13.83861], [4.076462, 3.455084, 13.10048], [5.723506, 1.179038, 12.603802], [4.084768, 6.37485, 11.713029], [5.737882, 4.134561, 10.949844], [4.082449, 1.886175, 10.28359], [5.736007, -0.350049, 9.517828], [4.085455, 4.837344, 8.631266], [5.74247, 2.582775, 8.126021], [4.07682, 0.293532, 7.395233], [5.721041, 5.503067, 6.194217], [4.127973, 3.177665, 6.036719], [8.962455, 5.752777, 16.460841], [7.32547, 3.471444, 17.211977], [8.979551, 1.212401, 17.733535], [7.319776, -0.950092, 18.565537], [8.967592, 4.177758, 19.350062], [7.315403, 1.951078, 20.054578], [8.966984, -0.249413, 20.781256], [7.42047, 6.247607, 0.3904], [9.073753, 4.067463, 1.154576], [7.414549, 1.848073, 1.790421], [9.097981, 6.961699, 2.540551], [7.413154, 4.789827, 3.445333], [9.0609, 2.532196, 3.958498], [7.392423, 0.188646, 4.700925], [9.006065, 2.827458, 15.157586], [7.351063, 0.499772, 15.186328], [9.058886, 5.733256, 13.838342], [7.383063, 3.452692, 13.100319], [9.032057, 1.178503, 12.603819], [7.387507, 6.376252, 11.717587], [9.043027, 4.134568, 10.948974], [7.390612, 1.8806, 10.290269], [9.04697, -0.349592, 9.515364], [7.395273, 4.873001, 8.645497], [9.05595, 2.578874, 8.123559], [7.400261, 0.380665, 7.444209], [9.07992, 5.499352, 6.187855], [7.403572, 3.250025, 6.068893]]}, "relaxed_by_dft_angstrom": {"symbols": ["Ta", "Ta", "Ta", "Ta", "Ta", "Ta", "Ta", "Ta", "Ta", "Ta", "Ta", "Ta", "Ta", "Ta", "Ta", "Ta", "Ta", "Ta", "Ta", "Ta", "Ta", "Ta", "Ta", "Ta", "Ta", "Ta", "Ta", "Ta", "Ta", "Ta", "Ta", "Ta", "Ta", "Ta", "Ta", "Ta", "Ta", "Ta", "Ta", "Ta", "Ta", "Ta", "Ta", "Ta", "Ta", "Ta", "Ta", "Ta", "Ta", "Ta", "Ta", "Ta", "Ta", "Ta", "Ta", "Ta", "Ta", "Ta", "Ta", "Ta", "Ta", "Ta", "Ta", "Ta", "Ta", "Ta", "Ta", "Ta", "Ta", "Sb", "Ta", "Ta", "Ta", "Ta", "Ta", "Ta", "Ta", "Ta", "Ta", "Ta", "Ta", "Ta", "Ta", "Ta"], "cell": [[9.9156, 0.0, 0.0], [0.0, 7.390652, 0.0], [-0.110173, -1.354953, 21.16825]], "positions": [[2.368095, 5.7402, 16.465351], [0.720687, 3.456166, 17.21604], [2.374626, 1.194682, 17.726784], [0.716356, -0.972019, 18.576596], [2.366192, 4.152743, 19.365648], [0.705046, 1.922819, 20.061343], [2.363732, -0.258323, 20.778409], [0.837432, 6.220616, 0.385669], [2.468703, 4.036233, 1.140834], [0.820039, 1.808436, 1.829307], [2.463814, 6.954141, 2.629826], [0.813185, 4.814817, 3.464312], [2.460841, 2.546947, 3.979555], [0.845294, 0.277737, 4.766458], [2.393495, 2.829702, 15.162064], [0.741556, 0.502645, 15.152001], [2.41872, 5.734289, 13.842872], [0.758487, 3.4659, 13.10675], [2.411523, 1.199257, 12.590047], [0.759727, 6.403484, 11.731049], [2.41947, 4.16713, 10.948154], [0.769193, 1.918058, 10.282276], [2.423704, -0.320626, 9.540527], [0.779218, 4.866671, 8.626236], [2.430479, 2.596397, 8.113578], [0.783364, 0.299473, 7.411903], [2.445603, 5.488823, 6.035519], [0.772866, 3.148255, 6.035807], [5.671491, 5.738826, 16.465367], [4.028784, 3.455494, 17.216661], [5.680862, 1.190749, 17.726283], [4.024809, -0.972038, 18.575458], [5.674679, 4.156633, 19.357781], [4.025485, 1.923035, 20.060733], [5.663934, -0.272639, 20.786645], [4.102659, 6.220571, 0.383097], [5.775832, 4.024615, 1.151299], [4.115101, 1.809301, 1.828015], [5.71698, 6.916054, 2.542126], [4.109557, 4.813263, 3.464283], [5.764595, 2.51395, 3.970461], [4.088802, 0.27329, 4.761547], [5.702797, 2.830171, 15.157826], [4.046377, 0.502492, 15.153781], [5.725296, 5.735826, 13.840722], [4.063991, 3.466841, 13.107185], [5.713635, 1.198665, 12.593291], [4.073555, 6.403758, 11.730005], [5.721988, 4.170337, 10.948557], [4.072559, 1.918246, 10.28229], [5.732736, -0.303064, 9.519423], [4.077317, 4.867265, 8.62643], [5.730692, 2.636356, 8.137007], [4.071919, 0.299681, 7.408167], [5.712087, 5.52377, 6.164075], [4.118159, 3.145906, 6.035033], [8.979288, 5.740576, 16.466784], [7.332811, 3.45588, 17.219657], [8.98469, 1.191164, 17.72623], [7.327944, -0.975018, 18.578584], [8.974359, 4.156666, 19.35794], [7.323359, 1.92886, 20.048908], [8.97983, -0.272261, 20.787489], [7.42949, 6.208873, 0.395847], [9.078954, 4.023674, 1.152764], [7.425256, 1.785555, 1.815597], [9.126984, 6.916276, 2.547865], [7.419032, 4.765117, 3.447167], [9.071042, 2.512416, 3.971973], [7.416722, 0.183026, 4.657106], [8.999095, 2.830194, 15.15749], [7.351754, 0.499183, 15.148811], [9.02799, 5.734515, 13.842069], [7.369408, 3.464928, 13.098934], [9.025233, 1.198002, 12.593121], [7.37461, 6.407771, 11.722465], [9.033506, 4.170735, 10.948448], [7.379826, 1.920208, 10.277761], [9.028821, -0.302908, 9.517485], [7.387013, 4.925915, 8.629857], [9.045375, 2.632683, 8.135326], [7.375926, 0.442347, 7.387957], [9.089065, 5.526748, 6.157918], [7.403902, 3.320088, 6.068357]]}}, {"cell": "Σ5(210) tilt boundary with one Sb", "site": "in place of one Ta, 0.1 Å from site 2, 12 neighbours at 2.79–3.31 Å and the next at 4.46", "energy_from_the_grain_eV": -0.445, "k_mesh": [3, 5, 2], "energy_eV": -831864.498642468, "stress_GPa": [[0.4311, 0.0014, -0.2112], [0.0014, 0.6479, 0.263], [-0.2112, 0.263, 0.5746]], "total_site_moment_bohr_magnetons": 0.0, "start_made_by": "relaxation in the learned potential PET-OMat", "start_angstrom": {"symbols": ["Ta", "Ta", "Ta", "Ta", "Ta", "Ta", "Ta", "Ta", "Ta", "Ta", "Ta", "Ta", "Ta", "Ta", "Ta", "Ta", "Ta", "Ta", "Ta", "Ta", "Ta", "Ta", "Ta", "Ta", "Ta", "Ta", "Ta", "Sb", "Ta", "Ta", "Ta", "Ta", "Ta", "Ta", "Ta", "Ta", "Ta", "Ta", "Ta", "Ta", "Ta", "Ta", "Ta", "Ta", "Ta", "Ta", "Ta", "Ta", "Ta", "Ta", "Ta", "Ta", "Ta", "Ta", "Ta", "Ta", "Ta", "Ta", "Ta", "Ta", "Ta", "Ta", "Ta", "Ta", "Ta", "Ta", "Ta", "Ta", "Ta", "Ta", "Ta", "Ta", "Ta", "Ta", "Ta", "Ta", "Ta", "Ta", "Ta", "Ta", "Ta", "Ta", "Ta", "Ta"], "cell": [[9.9156, 0.0, 0.0], [0.0, 7.390652, 0.0], [-0.110173, -1.354953, 21.16825]], "positions": [[2.34817, 5.751905, 16.463721], [0.713652, 3.472826, 17.21764], [2.367658, 1.210509, 17.738873], [0.708297, -0.954027, 18.577106], [2.355826, 4.182578, 19.365851], [0.704419, 1.952813, 20.064778], [2.352682, -0.242328, 20.777989], [0.808495, 6.254914, 0.418496], [2.458899, 4.057709, 1.148928], [0.804073, 1.831736, 1.83293], [2.449442, 6.968802, 2.636353], [0.801465, 4.827305, 3.430541], [2.475094, 2.540125, 3.954824], [0.792389, 0.266082, 4.724953], [2.395993, 2.830317, 15.162135], [0.74017, 0.502487, 15.188501], [2.450389, 5.729957, 13.8358], [0.773702, 3.441436, 13.099618], [2.416599, 1.158778, 12.606767], [0.777933, 6.352097, 11.692767], [2.431616, 4.105712, 10.933778], [0.780233, 1.855841, 10.282578], [2.428164, -0.378244, 9.472774], [0.783242, 4.842664, 8.668113], [2.462365, 2.551674, 8.152191], [0.788154, 0.291628, 7.360941], [2.512325, 5.666704, 6.065767], [0.793036, 3.348657, 6.050238], [5.654265, 5.749664, 16.464129], [4.018895, 3.472181, 17.217543], [5.673548, 1.210661, 17.738096], [4.013054, -0.952218, 18.572159], [5.661905, 4.181877, 19.365425], [4.005735, 1.954216, 20.062236], [5.659282, -0.241156, 20.782401], [4.107755, 6.250848, 0.41519], [5.765465, 4.066497, 1.129081], [4.11994, 1.825423, 1.813633], [5.757964, 6.95873, 2.609304], [4.100807, 4.804913, 3.462517], [5.756834, 2.553968, 3.977125], [4.114376, 0.293172, 4.731834], [5.701879, 2.824755, 15.162719], [4.043762, 0.498713, 15.196021], [5.758121, 5.726216, 13.836504], [4.076811, 3.443661, 13.102405], [5.725012, 1.157194, 12.602333], [4.078335, 6.346729, 11.699357], [5.738019, 4.110756, 10.951529], [4.097002, 1.845845, 10.307353], [5.740499, -0.38297, 9.504714], [4.084317, 4.822349, 8.63765], [5.746358, 2.568103, 8.12792], [4.11478, 0.315542, 7.373899], [5.75126, 5.506694, 6.055012], [4.121073, 3.194447, 6.054701], [8.960292, 5.750343, 16.463056], [7.324227, 3.472003, 17.217541], [8.979957, 1.210019, 17.738616], [7.319156, -0.952388, 18.571665], [8.967955, 4.182335, 19.365692], [7.318028, 1.954108, 20.061907], [8.966854, -0.242499, 20.776991], [7.424403, 6.250923, 0.414791], [9.072153, 4.058294, 1.148374], [7.403554, 1.824991, 1.81179], [9.068135, 6.969357, 2.633373], [7.418559, 4.804794, 3.462185], [9.039129, 2.537761, 3.950702], [7.383714, 0.295261, 4.727976], [9.006582, 2.829193, 15.162007], [7.351508, 0.497601, 15.195871], [9.065436, 5.728762, 13.835211], [7.386785, 3.443115, 13.101121], [9.033167, 1.158337, 12.606198], [7.39349, 6.34676, 11.699029], [9.046128, 4.105803, 10.932936], [7.378391, 1.846457, 10.306565], [9.051595, -0.378947, 9.470603], [7.397701, 4.822449, 8.6382], [9.027647, 2.554475, 8.151049], [7.382482, 0.313481, 7.369594], [8.986478, 5.669735, 6.077286], [7.384295, 3.193242, 6.050327]]}, "relaxed_by_dft_angstrom": {"symbols": ["Ta", "Ta", "Ta", "Ta", "Ta", "Ta", "Ta", "Ta", "Ta", "Ta", "Ta", "Ta", "Ta", "Ta", "Ta", "Ta", "Ta", "Ta", "Ta", "Ta", "Ta", "Ta", "Ta", "Ta", "Ta", "Ta", "Ta", "Sb", "Ta", "Ta", "Ta", "Ta", "Ta", "Ta", "Ta", "Ta", "Ta", "Ta", "Ta", "Ta", "Ta", "Ta", "Ta", "Ta", "Ta", "Ta", "Ta", "Ta", "Ta", "Ta", "Ta", "Ta", "Ta", "Ta", "Ta", "Ta", "Ta", "Ta", "Ta", "Ta", "Ta", "Ta", "Ta", "Ta", "Ta", "Ta", "Ta", "Ta", "Ta", "Ta", "Ta", "Ta", "Ta", "Ta", "Ta", "Ta", "Ta", "Ta", "Ta", "Ta", "Ta", "Ta", "Ta", "Ta"], "cell": [[9.9156, 0.0, 0.0], [0.0, 7.390652, 0.0], [-0.110173, -1.354953, 21.16825]], "positions": [[2.375327, 5.751097, 16.469813], [0.723196, 3.473351, 17.215402], [2.373184, 1.20497, 17.734677], [0.718255, -0.959978, 18.581073], [2.362561, 4.177123, 19.369409], [0.71247, 1.951611, 20.063863], [2.361839, -0.244932, 20.778616], [0.817764, 6.259883, 0.410583], [2.466285, 4.05468, 1.146741], [0.81494, 1.818662, 1.829701], [2.472104, 6.975555, 2.623662], [0.806452, 4.827674, 3.43892], [2.486294, 2.556626, 3.924963], [0.819943, 0.239837, 4.718101], [2.394751, 2.832661, 15.164122], [0.74106, 0.501816, 15.151721], [2.411959, 5.712945, 13.841912], [0.759186, 3.428559, 13.099009], [2.412077, 1.161916, 12.598215], [0.764546, 6.364261, 11.718296], [2.418826, 4.119605, 10.939265], [0.768235, 1.860292, 10.279884], [2.428477, -0.357761, 9.504383], [0.777132, 4.860363, 8.660999], [2.450761, 2.576851, 8.182247], [0.761874, 0.273873, 7.38647], [2.474649, 5.614368, 6.042429], [0.791921, 3.273516, 6.052683], [5.674957, 5.737213, 16.473889], [4.029301, 3.463806, 17.221301], [5.680673, 1.202543, 17.732573], [4.022193, -0.957592, 18.57646], [5.671961, 4.179625, 19.364261], [4.012257, 1.954105, 20.065538], [5.669043, -0.24431, 20.785931], [4.11755, 6.2496, 0.417917], [5.773973, 4.066199, 1.131719], [4.146738, 1.821806, 1.811669], [5.769627, 6.957866, 2.618848], [4.121052, 4.79614, 3.453111], [5.763717, 2.555498, 4.008298], [4.121495, 0.310333, 4.741695], [5.699073, 2.821749, 15.164403], [4.044976, 0.498966, 15.165923], [5.72428, 5.725764, 13.846254], [4.063631, 3.438992, 13.100757], [5.717767, 1.164245, 12.591187], [4.067454, 6.355594, 11.711264], [5.725356, 4.129345, 10.952972], [4.100748, 1.863425, 10.30306], [5.728515, -0.369496, 9.505803], [4.089896, 4.825137, 8.642785], [5.734921, 2.572691, 8.098833], [4.073731, 0.333366, 7.369155], [5.749419, 5.50766, 6.040468], [4.07267, 3.208752, 6.054934], [8.974444, 5.75054, 16.469244], [7.332417, 3.463884, 17.220962], [8.987524, 1.204729, 17.734336], [7.330334, -0.957768, 18.576216], [8.981418, 4.176912, 19.369598], [7.32866, 1.953883, 20.06537], [8.976645, -0.245479, 20.778144], [7.433262, 6.249479, 0.417987], [9.080905, 4.054892, 1.147338], [7.398721, 1.821242, 1.810242], [9.066362, 6.976679, 2.623665], [7.411328, 4.795456, 3.453597], [9.046828, 2.553978, 3.921088], [7.420638, 0.315656, 4.742161], [9.003785, 2.832534, 15.163822], [7.352641, 0.499836, 15.165551], [9.035223, 5.711831, 13.841443], [7.370732, 3.438462, 13.100064], [9.023035, 1.161754, 12.59737], [7.377042, 6.355578, 11.711004], [9.032745, 4.119692, 10.939544], [7.351866, 1.864021, 10.301183], [9.029279, -0.358957, 9.503819], [7.375477, 4.825319, 8.642988], [9.014305, 2.579554, 8.177573], [7.380445, 0.327924, 7.369409], [9.024579, 5.614388, 6.047046], [7.425652, 3.208767, 6.049466]]}}, {"cell": "Σ5(210) tilt boundary with one Sb", "site": "in place of one Ta, 0.1 Å from site 3, with like sites only 2.63 Å apart, 12 neighbours at 2.73–3.39 Å and the next at 4.29", "energy_from_the_grain_eV": -0.438, "k_mesh": [3, 5, 2], "energy_eV": -831864.487559521, "stress_GPa": [[0.3786, -0.0027, -0.2017], [-0.0027, 0.7431, 0.462], [-0.2017, 0.462, 0.38]], "total_site_moment_bohr_magnetons": 0.0, "start_made_by": "relaxation in the learned potential PET-OMat", "start_angstrom": {"symbols": ["Ta", "Ta", "Ta", "Ta", "Ta", "Ta", "Ta", "Ta", "Ta", "Ta", "Ta", "Ta", "Ta", "Ta", "Ta", "Ta", "Ta", "Ta", "Ta", "Ta", "Ta", "Ta", "Ta", "Ta", "Ta", "Sb", "Ta", "Ta", "Ta", "Ta", "Ta", "Ta", "Ta", "Ta", "Ta", "Ta", "Ta", "Ta", "Ta", "Ta", "Ta", "Ta", "Ta", "Ta", "Ta", "Ta", "Ta", "Ta", "Ta", "Ta", "Ta", "Ta", "Ta", "Ta", "Ta", "Ta", "Ta", "Ta", "Ta", "Ta", "Ta", "Ta", "Ta", "Ta", "Ta", "Ta", "Ta", "Ta", "Ta", "Ta", "Ta", "Ta", "Ta", "Ta", "Ta", "Ta", "Ta", "Ta", "Ta", "Ta", "Ta", "Ta", "Ta", "Ta"], "cell": [[9.9156, 0.0, 0.0], [0.0, 7.390652, 0.0], [-0.110173, -1.354953, 21.16825]], "positions": [[2.355289, 5.751446, 16.476618], [0.714084, 3.473131, 17.216784], [2.36978, 1.213577, 17.738197], [0.709402, -0.945768, 18.573743], [2.357494, 4.18544, 19.364003], [0.703674, 1.957052, 20.061308], [2.355576, -0.230803, 20.775898], [0.807428, 6.262822, 0.402614], [2.459465, 4.070721, 1.130572], [0.802598, 1.8394, 1.822654], [2.458963, 6.978201, 2.595392], [0.799483, 4.840412, 3.455509], [2.451058, 2.554449, 3.975005], [0.792917, 0.341635, 4.655601], [2.398434, 2.82273, 15.167084], [0.74209, 0.499561, 15.187088], [2.443444, 5.71986, 13.861143], [0.772175, 3.445655, 13.109908], [2.422568, 1.166459, 12.602826], [0.777269, 6.366914, 11.737539], [2.436334, 4.141845, 10.930587], [0.781206, 1.899419, 10.335364], [2.463975, -0.36127, 9.578572], [0.784747, 4.818043, 8.653088], [2.442619, 2.553599, 8.148868], [0.803154, 0.209008, 7.396345], [2.469709, 5.497276, 5.925027], [0.789258, 3.237331, 6.035125], [5.660579, 5.75255, 16.473723], [4.020746, 3.474657, 17.219227], [5.674359, 1.211932, 17.736176], [4.015771, -0.947897, 18.576858], [5.662547, 4.185805, 19.366246], [4.011571, 1.957356, 20.062197], [5.659661, -0.233384, 20.784383], [4.111763, 6.262382, 0.40992], [5.765391, 4.069316, 1.138896], [4.112548, 1.843837, 1.83195], [5.757272, 6.976597, 2.607298], [4.108069, 4.805857, 3.466861], [5.753245, 2.555284, 4.0058], [4.106529, 0.266536, 4.713173], [5.700249, 2.82606, 15.164814], [4.048626, 0.496024, 15.16814], [5.752536, 5.718664, 13.848937], [4.07456, 3.443546, 13.103495], [5.727395, 1.182177, 12.600486], [4.093628, 6.370173, 11.750328], [5.738465, 4.13855, 10.945384], [4.095679, 1.888222, 10.291936], [5.741585, -0.348907, 9.511746], [4.0903, 4.854418, 8.625769], [5.745569, 2.556764, 8.109881], [4.098989, 0.263899, 7.369326], [5.749353, 5.4955, 6.026417], [4.062539, 3.175232, 6.066808], [8.963163, 5.752649, 16.47757], [7.323332, 3.474301, 17.219241], [8.978472, 1.213626, 17.737964], [7.318624, -0.948192, 18.578346], [8.967136, 4.185389, 19.364432], [7.312577, 1.957296, 20.062955], [8.963449, -0.231354, 20.776801], [7.420999, 6.262292, 0.410802], [9.069788, 4.071206, 1.132406], [7.410221, 1.842765, 1.834046], [9.059686, 6.979087, 2.602113], [7.409915, 4.805723, 3.46908], [9.055089, 2.549293, 3.977695], [7.368396, 0.263455, 4.710483], [9.002111, 2.824307, 15.166748], [7.353511, 0.498431, 15.164756], [9.061619, 5.72026, 13.861237], [7.385112, 3.443357, 13.102957], [9.03004, 1.16724, 12.601425], [7.379986, 6.370619, 11.747982], [9.04074, 4.141266, 10.929757], [7.383591, 1.888047, 10.28929], [9.019187, -0.361528, 9.573734], [7.394357, 4.855428, 8.626038], [9.052789, 2.551733, 8.149032], [7.400893, 0.270677, 7.366314], [9.036758, 5.496729, 5.927762], [7.434167, 3.179826, 6.068796]]}, "relaxed_by_dft_angstrom": {"symbols": ["Ta", "Ta", "Ta", "Ta", "Ta", "Ta", "Ta", "Ta", "Ta", "Ta", "Ta", "Ta", "Ta", "Ta", "Ta", "Ta", "Ta", "Ta", "Ta", "Ta", "Ta", "Ta", "Ta", "Ta", "Ta", "Sb", "Ta", "Ta", "Ta", "Ta", "Ta", "Ta", "Ta", "Ta", "Ta", "Ta", "Ta", "Ta", "Ta", "Ta", "Ta", "Ta", "Ta", "Ta", "Ta", "Ta", "Ta", "Ta", "Ta", "Ta", "Ta", "Ta", "Ta", "Ta", "Ta", "Ta", "Ta", "Ta", "Ta", "Ta", "Ta", "Ta", "Ta", "Ta", "Ta", "Ta", "Ta", "Ta", "Ta", "Ta", "Ta", "Ta", "Ta", "Ta", "Ta", "Ta", "Ta", "Ta", "Ta", "Ta", "Ta", "Ta", "Ta", "Ta"], "cell": [[9.9156, 0.0, 0.0], [0.0, 7.390652, 0.0], [-0.110173, -1.354953, 21.16825]], "positions": [[2.367523, 5.767681, 16.494102], [0.72234, 3.487089, 17.206716], [2.373507, 1.225925, 17.73682], [0.717222, -0.937365, 18.589139], [2.36439, 4.192624, 19.362704], [0.711339, 1.970685, 20.062698], [2.364583, -0.215198, 20.784565], [0.817034, 6.287787, 0.410327], [2.470033, 4.097233, 1.135243], [0.813277, 1.870082, 1.829902], [2.458171, 7.01856, 2.614083], [0.8058, 4.884184, 3.461032], [2.466553, 2.605655, 3.9643], [0.819065, 0.411538, 4.730941], [2.397554, 2.810428, 15.161735], [0.741646, 0.48804, 15.154091], [2.423033, 5.678532, 13.871274], [0.760825, 3.400656, 13.107998], [2.418866, 1.129965, 12.586907], [0.765261, 6.316865, 11.741178], [2.421991, 4.094427, 10.939805], [0.770069, 1.827821, 10.303649], [2.471217, -0.415502, 9.584029], [0.777025, 4.796773, 8.646427], [2.430411, 2.541002, 8.134887], [0.774705, 0.211634, 7.458181], [2.468705, 5.516553, 5.916483], [0.789743, 3.288845, 6.028186], [5.672901, 5.772735, 16.485653], [4.027186, 3.488327, 17.21111], [5.679776, 1.226799, 17.731275], [4.024731, -0.937057, 18.585556], [5.671386, 4.194213, 19.362414], [4.017123, 1.972979, 20.059608], [5.668338, -0.213944, 20.786955], [4.115672, 6.282888, 0.403571], [5.773309, 4.093937, 1.13933], [4.120798, 1.864262, 1.831001], [5.76838, 6.992928, 2.595062], [4.11327, 4.831628, 3.472417], [5.763473, 2.571921, 3.998754], [4.127614, 0.277337, 4.703538], [5.699571, 2.824975, 15.156668], [4.047005, 0.491033, 15.154444], [5.727525, 5.679215, 13.856271], [4.06087, 3.397517, 13.092089], [5.719235, 1.140948, 12.587227], [4.082759, 6.328711, 11.749342], [5.727078, 4.107153, 10.941853], [4.080823, 1.852911, 10.281515], [5.730175, -0.372557, 9.504464], [4.087755, 4.845932, 8.635947], [5.733941, 2.558992, 8.114376], [4.087754, 0.28911, 7.350458], [5.749318, 5.498188, 6.060704], [4.071137, 3.159083, 6.070025], [8.980305, 5.767814, 16.493813], [7.332873, 3.488605, 17.210291], [8.985421, 1.225787, 17.736699], [7.325397, -0.937129, 18.585338], [8.977262, 4.192632, 19.362423], [7.322471, 1.972798, 20.05972], [8.971817, -0.215734, 20.784303], [7.43365, 6.282747, 0.403276], [9.075406, 4.097817, 1.135912], [7.423017, 1.864146, 1.831277], [9.080476, 7.019927, 2.616797], [7.416214, 4.831494, 3.473133], [9.060433, 2.60209, 3.965703], [7.405819, 0.275702, 4.70031], [9.002038, 2.809471, 15.161294], [7.351249, 0.490954, 15.153582], [9.030039, 5.678033, 13.870349], [7.376416, 3.397492, 13.091789], [9.018181, 1.130282, 12.586645], [7.365556, 6.328683, 11.747282], [9.031314, 4.093791, 10.938937], [7.374368, 1.852742, 10.280172], [8.987506, -0.415484, 9.578288], [7.379255, 4.846835, 8.636527], [9.039275, 2.540794, 8.13445], [7.363802, 0.295337, 7.345875], [9.032878, 5.520888, 5.92496], [7.426198, 3.162024, 6.070223]]}}], "run_times": ["r²SCAN equation of state in the DFT code (1 atoms): 13 s on 16 vCPUs (Intel Xeon).", "vibrations with the learned potential PET-OMat (128 atoms): 99 s on 16 vCPUs (AMD EPYC).", "search for sites, and vibrations, with the learned potential PET-OMat, 4 runs (80 to 128 atoms): 106 to 203 s each on 16 vCPUs (AMD EPYC).", "r²SCAN relaxation, 13 runs (80 to 128 atoms): 41 to 1,802 s each on 16 vCPUs (AMD EPYC, Intel Xeon).", "search for the boundary's structure with the learned potential PET-OMat, 3 runs (80 to 108 atoms): 35 to 61 s each on 16 vCPUs (AMD EPYC)."]}